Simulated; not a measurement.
{"series": "On fluorides and fluorinated surfaces, a metal atom takes 3 Cl in exchange for the surface's halide", "what_changes": "the surface", "about": "These values are gathered from the members' own records, and the series may have further members that aren't given here. A pair of members is compared in the methods that have both. The methods disagree on it if two put it in opposite orders, each by more than any stated margin, and it's otherwise too close to tell if one is within that margin. Signs are counted likewise. A percentage is null where the mean size is within the margin. Agreement between methods doesn't show that they're right.", "quantities": [{"quantity": "the energy to take up the last ligand from its acid, in eV", "methods_and_checks": ["A model of a step in thermal atomic layer etching. Materials and reagents are varied systematically, so this pair needn't be a known or workable etch. Each value is the energy of its equation's right side less the left, so a large positive one is a very unfavourable step. What isn't in square brackets is a gas. Each gas is the one written molecule, though some would condense or form dimers, as those of Al and Ga do strongly. Plane-wave PAW DFT, with no zero-point terms. Learned potentials proposed the structures, r²SCAN+rVV10 converged them, and any other method is a single point on those. RPBE has no dispersion term, so can put a state that dispersion binds, as it does a large adsorbed molecule, far too high. This sort missed our check against the temperatures at which chlorosilanes and TiCl₄ begin to etch fluoride powders, which tests only an order. Over 17 cases, the energy of an atom's whole removal from one flat face in r²SCAN+rVV10 put 28 of 38 like pairs (74%) in the measured order, where the mark was 75% and chance gives 50%. Those cases rest on seven slabs, and no other ligand or sort of surface was tested. With two or more ligands on the atom, one search alone can miss a far lower form. "], "members": [{"member": "AlN(0001), with three F for every four top Al atoms", "note": "[Al with 2 Cl] + HCl → [Al with 3 Cl] + HF. With 2 Cl, 4 of the surface's own F have gone to new sites, and that state's energy includes this, on which the methods can differ much. With 3 Cl, 1 of the surface's own F has gone to a new site, and that state's energy includes this, on which the methods can differ much. Its own record lists a doubt.", "r²SCAN+rVV10": 0.05, "HSE06-D3(BJ)": -0.17, "rev-vdW-DF2": 0.02, "RPBE": 0.17, "ωB97M-V": -0.02}, {"member": "CrF₃(01-12) at its fivefold site", "note": "[Cr with 2 Cl] + HCl → [Cr with 3 Cl] + HF. By a learned potential, the surface with 3 Cl on its Cr atom and 3 F fewer is metastable by about 0.8 eV. HSE06-D3(BJ) and rev-vdW-DF2 are less sure here. Its own record lists a doubt.", "r²SCAN+rVV10": 0.54, "HSE06-D3(BJ)": 1.25, "rev-vdW-DF2": 0.53, "RPBE": 1.02}, {"member": "FeF₃(01-12) at its fivefold site", "note": "[Fe with 2 Cl] + HCl → [Fe with 3 Cl] + HF. With 3 Cl, 1 Cl lies under the surface, and no way there was calculated. So that state's energy isn't that of binding on top. By a learned potential, the surface with 2 Cl on its Fe atom and 2 F fewer is metastable by about 0.7 eV. HSE06-D3(BJ) is less sure here.", "r²SCAN+rVV10": 0.39, "HSE06-D3(BJ)": 0.33, "rev-vdW-DF2": 0.23, "ωB97M-V": 0.44}, {"member": "GaF₃(01-12) at its fivefold site", "note": "[Ga with 2 Cl] + HCl → [Ga with 3 Cl] + HF. With 3 Cl, the Ga atom has moved 3.3 Å from its site, and is already partly removed. By a learned potential, the surface with 3 Cl on its Ga atom and 3 F fewer is metastable by about 1.3 eV.", "r²SCAN+rVV10": 0.74, "HSE06-D3(BJ)": 0.48, "rev-vdW-DF2": 0.43, "RPBE": -0.14}, {"member": "GaF₃(01-12) at its sixfold site", "note": "[Ga with 2 Cl] + HCl → [Ga with 3 Cl] + HF. By a learned potential, the surface with 3 Cl on its Ga atom and 3 F fewer is metastable by about 0.8 eV.", "r²SCAN+rVV10": 0.62, "rev-vdW-DF2": 0.5, "ωB97M-V": 0.56}, {"member": "GaF₃(01-12) with one added GaF₃ unit", "note": "[Ga with 2 Cl] + HCl → [Ga with 3 Cl] + HF.", "r²SCAN+rVV10": -0.01, "HSE06-D3(BJ)": -0.17, "rev-vdW-DF2": -0.1, "RPBE": 0.0, "ωB97M-V": -0.04}, {"member": "GaN(0001), with three F for every four top Ga atoms", "note": "[Ga with 2 Cl] + HCl → [Ga with 3 Cl] + HF. With 2 Cl, a ligand is mainly bonded to a neighbouring Ga atom. With 3 Cl, a ligand is mainly bonded to a neighbouring Ga atom. Its own record lists a doubt.", "r²SCAN+rVV10": -0.32, "HSE06-D3(BJ)": -0.53, "rev-vdW-DF2": -0.35, "RPBE": -0.18, "ωB97M-V": -0.36}, {"member": "HfF₄(-111)", "note": "[Hf with 2 Cl] + HCl → [Hf with 3 Cl] + HF. By a learned potential, the surface with 3 Cl on its Hf atom and 3 F fewer is metastable by about 0.3 eV. This slab ends otherwise than ZrF₄'s of the same face, with two terminal F on the site for one, so their difference isn't the element's.", "r²SCAN+rVV10": 0.53, "HSE06-D3(BJ)": 0.41, "RPBE": 0.65, "ωB97M-V": 0.55}, {"member": "HfF₄(100)", "note": "[Hf with 2 Cl] + HCl → [Hf with 3 Cl] + HF. By a learned potential, the surface with 3 Cl on its Hf atom and 3 F fewer is metastable by about 0.2 eV.", "r²SCAN+rVV10": 0.6, "HSE06-D3(BJ)": 0.49, "rev-vdW-DF2": 0.59, "RPBE": 0.8, "ωB97M-V": 0.58}, {"member": "HfF₄(100) with one added HfF₄ unit", "note": "[Hf with 2 Cl] + HCl → [Hf with 3 Cl] + HF. It starts from a rebuilt surface, 0.09 eV below the prepared one in r²SCAN+rVV10, in which the Hf atom has 6 F as neighbours. HSE06-D3(BJ), rev-vdW-DF2 and above all RPBE put the prepared surface below the rebuilt one, which shifts their values wherever only one side is rebuilt. With 2 Cl, 1 of the surface's own F has gone to a new site, and that state's energy includes this, on which the methods can differ much.", "r²SCAN+rVV10": 0.31, "HSE06-D3(BJ)": 0.02, "RPBE": -0.18, "ωB97M-V": 0.32}, {"member": "InF₃(01-12)", "note": "[In with 2 Cl] + HCl → [In with 3 Cl] + HF. With 3 Cl, 1 Cl lies under the surface, and no way there was calculated. So that state's energy isn't that of binding on top. By a learned potential, the surface with 3 Cl on its In atom and 3 F fewer is metastable by about 0.4 eV.", "r²SCAN+rVV10": 0.1, "HSE06-D3(BJ)": -0.03, "rev-vdW-DF2": 0.05, "RPBE": 0.27, "ωB97M-V": 0.05}, {"member": "LaF₃(0001)", "note": "[La with 2 Cl] + HCl → [La with 3 Cl] + HF.", "HSE06-D3(BJ)": -0.27, "rev-vdW-DF2": -0.07, "RPBE": 0.1, "ωB97M-V": -0.18}, {"member": "ScF₃(100) at its fivefold site", "note": "[Sc with 2 Cl] + HCl → [Sc with 3 Cl] + HF. By a learned potential, the surface with 3 Cl on its Sc atom and 3 F fewer is metastable by about 0.4 eV. Its own record lists a doubt.", "HSE06-D3(BJ)": 0.5, "rev-vdW-DF2": 0.58, "RPBE": 0.94}, {"member": "ScF₃(100) at its sixfold site", "note": "[Sc with 2 Cl] + HCl → [Sc with 3 Cl] + HF. By a learned potential, the surface with 3 Cl on its Sc atom and 3 F fewer is metastable by about 0.4 eV. Its own record lists a doubt.", "r²SCAN+rVV10": 0.6, "rev-vdW-DF2": 0.63, "RPBE": 0.86, "ωB97M-V": 0.65}, {"member": "SnF₄(001)", "note": "[Sn with 2 Cl] + HCl → [Sn with 3 Cl] + HF. With 2 Cl, 1 Cl lies under the surface, and no way there was calculated. So that state's energy isn't that of binding on top. With 3 Cl, 1 Cl lies under the surface, and no way there was calculated. So that state's energy isn't that of binding on top. By a learned potential, the surface with 3 Cl on its Sn atom and 3 F fewer is metastable by about 0.8 eV.", "HSE06-D3(BJ)": 0.31, "rev-vdW-DF2": 0.35, "ωB97M-V": 0.48}, {"member": "YF₃(010)", "note": "[Y with 2 Cl] + HCl → [Y with 3 Cl] + HF. With 2 Cl, a ligand is mainly bonded to a neighbouring Y atom. With 3 Cl, a ligand is mainly bonded to a neighbouring Y atom.", "HSE06-D3(BJ)": 0.03, "rev-vdW-DF2": 0.19, "RPBE": 0.37, "ωB97M-V": 0.1}, {"member": "YF₃(010) with one added YF₃ unit", "note": "[Y with 2 Cl] + HCl → [Y with 3 Cl] + HF. By a learned potential, the surface with 3 Cl on its Y atom and 3 F fewer is metastable by about 0.3 eV.", "r²SCAN+rVV10": 0.26, "rev-vdW-DF2": 0.3, "RPBE": 0.5, "ωB97M-V": 0.21}, {"member": "amorphous AlF₃", "note": "[Al with 2 Cl] + HCl → [Al with 3 Cl] + HF. By a learned potential, the surface with 3 Cl on its Al atom and 3 F fewer is metastable by about 0.4 eV. Its own record lists a doubt.", "r²SCAN+rVV10": 0.91, "HSE06-D3(BJ)": 0.74, "rev-vdW-DF2": 0.86, "RPBE": 0.98, "ωB97M-V": 0.86}, {"member": "amorphous AlOF", "note": "No reliable value was found."}, {"member": "amorphous Al₂O₃ with 7.2 F per nm²", "note": "[Al with 2 Cl] + HCl → [Al with 3 Cl] + HF. With 3 Cl, the Al atom has moved 2.5 Å from its site. By DFT, the surface with 3 Cl on its Al atom and 3 F fewer is metastable by about 0.5 eV. The whole face can rebuild to a lower form. Its own record lists a doubt.", "r²SCAN+rVV10": 0.79, "HSE06-D3(BJ)": 0.7, "rev-vdW-DF2": 0.73, "RPBE": 0.81}, {"member": "amorphous GaF₃", "note": "[Ga with 2 Cl] + HCl → [Ga with 3 Cl] + HF. Its own record lists a doubt.", "r²SCAN+rVV10": 0.05, "HSE06-D3(BJ)": 0.0, "rev-vdW-DF2": 0.04, "RPBE": 0.3, "ωB97M-V": 0.05}, {"member": "amorphous HfF₄", "note": "[Hf with 2 Cl] + HCl → [Hf with 3 Cl] + HF. Its own record lists a doubt.", "r²SCAN+rVV10": 0.43, "HSE06-D3(BJ)": 0.31, "rev-vdW-DF2": 0.41, "RPBE": 0.53, "ωB97M-V": 0.43}, {"member": "amorphous HfOF₂", "note": "[Hf with 2 Cl] + HCl → [Hf with 3 Cl] + HF. It starts from a rebuilt surface, 0.24 eV below the prepared one in r²SCAN+rVV10, in which the Hf atom has moved 2.1 Å and has 6 F and 1 O as neighbours. With 2 Cl, 1 of the surface's own F has gone to a new site, and that state's energy includes this, on which the methods can differ much. With 3 Cl, 1 of the surface's own F has gone to a new site, and that state's energy includes this, on which the methods can differ much. Its own record lists a doubt.", "r²SCAN+rVV10": 0.31, "HSE06-D3(BJ)": 0.2, "rev-vdW-DF2": 0.32, "RPBE": 0.58, "ωB97M-V": 0.29}, {"member": "amorphous HfO₂ with 6.7 F per nm²", "note": "[Hf with 2 Cl] + HCl → [Hf with 3 Cl] + HF. It starts from a rebuilt surface, 0.21 eV below the prepared one in r²SCAN+rVV10, in which the Hf atom has 5 F and 1 O as neighbours. An O and an F beside that atom have traded sites. The whole face can rebuild to a lower form. Its own record lists a doubt.", "r²SCAN+rVV10": 0.26, "HSE06-D3(BJ)": 0.14, "rev-vdW-DF2": 0.26, "RPBE": 0.29}, {"member": "amorphous ZrF₄", "note": "[Zr with 2 Cl] + HCl → [Zr with 3 Cl] + HF. By a learned potential, the surface with 3 Cl on its Zr atom and 3 F fewer is metastable by about 0.3 eV. Its own record lists a doubt.", "r²SCAN+rVV10": 0.54, "HSE06-D3(BJ)": 0.65, "rev-vdW-DF2": 0.78, "ωB97M-V": 0.54}, {"member": "fluorinated anatase TiO₂(101), with 10.3 F per nm²", "note": "[Ti with 2 Cl] + HCl → [Ti with 3 Cl] + HF. With 3 Cl, 1 of the surface's own O has changed site. That state's energy includes this, on which the methods can differ much. With 3 Cl, the Ti atom has moved 3.9 Å from its site, and is already partly removed. By a learned potential, the surface with 3 Cl on its Ti atom and 3 F fewer is metastable by about 1.5 eV.", "HSE06-D3(BJ)": 1.54, "rev-vdW-DF2": 1.34, "RPBE": 0.92}, {"member": "fluorinated bixbyite In₂O₃(111), with 3.4 F per nm²", "note": "[In with 2 Cl] + HCl → [In with 3 Cl] + HF. By a learned potential, the surface with 3 Cl on its In atom and 3 F fewer is metastable by about 0.6 eV.", "r²SCAN+rVV10": -0.28, "HSE06-D3(BJ)": -0.49, "rev-vdW-DF2": -0.28, "RPBE": -0.08, "ωB97M-V": -0.33}, {"member": "fluorinated bixbyite Y₂O₃(111), with 3.1 F per nm²", "note": "[Y with 2 Cl] + HCl → [Y with 3 Cl] + HF. By a learned potential, the surface with 3 Cl on its Y atom and 3 F fewer is metastable by about 1.0 eV.", "r²SCAN+rVV10": 0.11, "HSE06-D3(BJ)": -0.07, "rev-vdW-DF2": 0.14, "RPBE": 0.29, "ωB97M-V": 0.09}, {"member": "fluorinated monoclinic HfO₂(-111), with 18.3 F per nm²", "note": "[Hf with 2 Cl] + HCl → [Hf with 3 Cl] + HF. It starts from a rebuilt surface, 1.19 eV below the prepared one in r²SCAN+rVV10, in which the Hf atom has already come out onto the surface, 6.3 Å from its site, and has 6 F as neighbours. An O and an F have also traded sites 8 Å from that atom, which gives 0.2 eV of that gain. The whole face can rebuild to a lower form. Its own record lists a doubt.", "r²SCAN+rVV10": 0.27, "rev-vdW-DF2": 0.27, "RPBE": 0.36, "ωB97M-V": 0.25}, {"member": "fluorinated monoclinic ZrO₂(-111), with 18.0 F per nm²", "note": "[Zr with 2 Cl] + HCl → [Zr with 3 Cl] + HF. It starts from a rebuilt surface, 0.85 eV below the prepared one in r²SCAN+rVV10, in which the Zr atom has already come out onto the surface, 6.4 Å from its site, and has 6 F as neighbours. An O and an F have also traded sites 8 Å from that atom, which gives 0.2 eV of that gain. The whole face can rebuild to a lower form. Its own record lists a doubt.", "r²SCAN+rVV10": 0.26, "HSE06-D3(BJ)": 0.16, "rev-vdW-DF2": 0.27, "ωB97M-V": 0.27}, {"member": "fluorinated rutile SnO₂(110), with 9.3 F per nm²", "note": "[Sn with 2 Cl] + HCl → [Sn with 3 Cl] + HF. With 2 Cl, 1 of the surface's own O has changed site. That state's energy includes this, on which the methods can differ much. With 2 Cl, the Sn atom has moved 2.6 Å from its site, and is already partly removed. With 3 Cl, 1 of the surface's own O has changed site. That state's energy includes this, on which the methods can differ much. With 3 Cl, the Sn atom has moved 2.7 Å from its site, and is already partly removed. By a learned potential, the surface with 2 Cl on its Sn atom and 2 F fewer is metastable by about 2.5 eV. Its own record lists a doubt.", "r²SCAN+rVV10": -0.1, "HSE06-D3(BJ)": -0.28, "rev-vdW-DF2": -0.17, "RPBE": -0.05, "ωB97M-V": -0.14}, {"member": "fluorinated α-Al₂O₃(0001), with 10.2 F per nm²", "note": "[Al with 2 Cl] + HCl → [Al with 3 Cl] + HF. It starts from a rebuilt surface, 0.97 eV below the prepared one in r²SCAN+rVV10, in which the Al atom has moved 5.5 Å and has 3 F and 3 O as neighbours. With 3 Cl, 1 of the surface's own F has gone to a new site, and that state's energy includes this, on which the methods can differ much. By a learned potential, the surface with 3 Cl on its Al atom and 3 F fewer is metastable by about 0.3 eV. Its own record lists a doubt.", "HSE06-D3(BJ)": 0.48, "rev-vdW-DF2": 0.59, "RPBE": 0.55, "ωB97M-V": 0.64}, {"member": "fluorinated α-Al₂O₃(0001), with 15.3 F per nm²", "note": "[Al with 2 Cl] + HCl → [Al with 3 Cl] + HF. By a learned potential, the surface with 3 Cl on its Al atom and 3 F fewer is metastable by about 0.2 eV. Its own record lists a doubt.", "r²SCAN+rVV10": 1.44, "rev-vdW-DF2": 1.35, "ωB97M-V": 1.33}, {"member": "fluorinated β-Ga₂O₃(010), with 11.6 F per nm²", "note": "[Ga with 2 Cl] + HCl → [Ga with 3 Cl] + HF. With 3 Cl, the Ga atom has moved 5.1 Å from its site, and is already partly removed. By a learned potential, the surface with 3 Cl on its Ga atom and 3 F fewer is metastable by about 1.0 eV. The whole face can rebuild to a lower form.", "r²SCAN+rVV10": 0.6, "HSE06-D3(BJ)": 0.26, "rev-vdW-DF2": 0.31, "RPBE": -0.21, "ωB97M-V": 0.56}, {"member": "α-AlF₃(01-12) at its fivefold site", "note": "[Al with 2 Cl] + HCl → [Al with 3 Cl] + HF. With 3 Cl, 1 Cl lies under the surface, and no way there was calculated. So that state's energy isn't that of binding on top. By a learned potential, the surface with 3 Cl on its Al atom and 3 F fewer is metastable by about 1.4 eV.", "r²SCAN+rVV10": 1.58, "HSE06-D3(BJ)": 1.38, "rev-vdW-DF2": 1.46, "ωB97M-V": 1.49}, {"member": "α-AlF₃(01-12) at its sixfold site", "note": "[Al with 2 Cl] + HCl → [Al with 3 Cl] + HF. With 3 Cl, 1 Cl lies under the surface, and no way there was calculated. So that state's energy isn't that of binding on top. By a learned potential, the surface with 3 Cl on its Al atom and 3 F fewer is metastable by about 0.9 eV.", "r²SCAN+rVV10": 1.34, "HSE06-D3(BJ)": 1.06, "rev-vdW-DF2": 1.16, "RPBE": 1.05, "ωB97M-V": 1.23}, {"member": "α-AlF₃(01-12) with one added AlF₃ unit", "note": "[Al with 2 Cl] + HCl → [Al with 3 Cl] + HF. With 2 Cl, the Al atom has moved 3.6 Å from its site. With 3 Cl, the Al atom has moved 3.0 Å from its site. By a learned potential, the surface with 2 Cl on its Al atom and 2 F fewer is metastable by about 0.2 eV.", "r²SCAN+rVV10": 0.53, "HSE06-D3(BJ)": 0.37, "rev-vdW-DF2": 0.48, "RPBE": 0.55, "ωB97M-V": 0.48}, {"member": "α-AlF₃(11-20)", "note": "No reliable value was found."}, {"member": "β-ZrF₄(-111)", "note": "[Zr with 2 Cl] + HCl → [Zr with 3 Cl] + HF.", "r²SCAN+rVV10": 0.49, "HSE06-D3(BJ)": 0.35, "RPBE": 0.62, "ωB97M-V": 0.49}, {"member": "β-ZrF₄(100)", "note": "[Zr with 2 Cl] + HCl → [Zr with 3 Cl] + HF.", "r²SCAN+rVV10": 0.6, "HSE06-D3(BJ)": 0.48, "rev-vdW-DF2": 0.59, "RPBE": 0.79, "ωB97M-V": 0.59}, {"member": "β-ZrF₄(100) with one added ZrF₄ unit", "note": "[Zr with 2 Cl] + HCl → [Zr with 3 Cl] + HF. It starts from a rebuilt surface, 0.06 eV below the prepared one in r²SCAN+rVV10, in which the Zr atom has 6 F as neighbours. HSE06-D3(BJ), rev-vdW-DF2 and above all RPBE put the prepared surface below the rebuilt one, which shifts their values wherever only one side is rebuilt.", "r²SCAN+rVV10": 0.29, "HSE06-D3(BJ)": 0.14, "rev-vdW-DF2": 0.25, "RPBE": 0.31, "ωB97M-V": 0.29}]}, {"quantity": "the energy to take up the last ligand from another reagent, in eV", "methods_and_checks": ["A model of a step in thermal atomic layer etching. Materials and reagents are varied systematically, so this pair needn't be a known or workable etch. Each value is the energy of its equation's right side less the left, so a large positive one is a very unfavourable step. What isn't in square brackets is a gas. Each gas is the one written molecule, though some would condense or form dimers, as those of Al and Ga do strongly. Plane-wave PAW DFT, with no zero-point terms. Learned potentials proposed the structures, r²SCAN+rVV10 converged them, and any other method is a single point on those. RPBE has no dispersion term, so can put a state that dispersion binds, as it does a large adsorbed molecule, far too high. This sort missed our check against the temperatures at which chlorosilanes and TiCl₄ begin to etch fluoride powders, which tests only an order. Over 17 cases, the energy of an atom's whole removal from one flat face in r²SCAN+rVV10 put 28 of 38 like pairs (74%) in the measured order, where the mark was 75% and chance gives 50%. Those cases rest on seven slabs, and no other ligand or sort of surface was tested. With two or more ligands on the atom, one search alone can miss a far lower form. "], "members": [{"member": "AlN(0001), with three F for every four top Al atoms", "note": "[Al with 2 Cl] + SiCl₄ → [Al with 3 Cl] + SiFCl₃. With 2 Cl, 4 of the surface's own F have gone to new sites, and that state's energy includes this, on which the methods can differ much. With 3 Cl, 1 of the surface's own F has gone to a new site, and that state's energy includes this, on which the methods can differ much. Its own record lists a doubt.", "r²SCAN+rVV10": -0.5, "HSE06-D3(BJ)": -0.61, "RPBE": -0.29, "ωB97M-V": -0.54}, {"member": "CrF₃(01-12) at its fivefold site", "note": "[Cr with 2 Cl] + SiCl₄ → [Cr with 3 Cl] + SiFCl₃. By a learned potential, the surface with 3 Cl on its Cr atom and 3 F fewer is metastable by about 0.8 eV. HSE06-D3(BJ) and rev-vdW-DF2 are less sure here. Its own record lists a doubt.", "r²SCAN+rVV10": 0.0, "HSE06-D3(BJ)": 0.82, "rev-vdW-DF2": 0.05, "RPBE": 0.56}, {"member": "FeF₃(01-12) at its fivefold site", "note": "[Fe with 2 Cl] + SiCl₄ → [Fe with 3 Cl] + SiFCl₃. With 3 Cl, 1 Cl lies under the surface, and no way there was calculated. So that state's energy isn't that of binding on top. By a learned potential, the surface with 2 Cl on its Fe atom and 2 F fewer is metastable by about 0.7 eV. HSE06-D3(BJ) is less sure here.", "HSE06-D3(BJ)": -0.1, "rev-vdW-DF2": -0.25, "RPBE": 0.01, "ωB97M-V": -0.08}, {"member": "GaF₃(01-12) at its fivefold site", "note": "[Ga with 2 Cl] + SiCl₄ → [Ga with 3 Cl] + SiFCl₃. With 3 Cl, the Ga atom has moved 3.3 Å from its site, and is already partly removed. By a learned potential, the surface with 3 Cl on its Ga atom and 3 F fewer is metastable by about 1.3 eV.", "r²SCAN+rVV10": 0.2, "HSE06-D3(BJ)": 0.05, "rev-vdW-DF2": -0.05, "RPBE": -0.61}, {"member": "GaF₃(01-12) at its sixfold site", "note": "[Ga with 2 Cl] + SiCl₄ → [Ga with 3 Cl] + SiFCl₃. By a learned potential, the surface with 3 Cl on its Ga atom and 3 F fewer is metastable by about 0.8 eV.", "r²SCAN+rVV10": 0.08, "HSE06-D3(BJ)": 0.01, "rev-vdW-DF2": 0.02, "RPBE": 0.2, "ωB97M-V": 0.04}, {"member": "GaF₃(01-12) with one added GaF₃ unit", "note": "[Ga with 2 Cl] + SiCl₄ → [Ga with 3 Cl] + SiFCl₃.", "r²SCAN+rVV10": -0.56, "HSE06-D3(BJ)": -0.6, "rev-vdW-DF2": -0.58, "ωB97M-V": -0.57}, {"member": "GaN(0001), with three F for every four top Ga atoms", "note": "[Ga with 2 Cl] + SiCl₄ → [Ga with 3 Cl] + SiFCl₃. With 2 Cl, a ligand is mainly bonded to a neighbouring Ga atom. With 3 Cl, a ligand is mainly bonded to a neighbouring Ga atom. Its own record lists a doubt.", "r²SCAN+rVV10": -0.86, "HSE06-D3(BJ)": -0.96, "rev-vdW-DF2": -0.83, "RPBE": -0.64}, {"member": "HfF₄(-111)", "note": "[Hf with 2 Cl] + SiCl₄ → [Hf with 3 Cl] + SiFCl₃. By a learned potential, the surface with 3 Cl on its Hf atom and 3 F fewer is metastable by about 0.3 eV. This slab ends otherwise than ZrF₄'s of the same face, with two terminal F on the site for one, so their difference isn't the element's.", "r²SCAN+rVV10": -0.01, "HSE06-D3(BJ)": -0.03, "rev-vdW-DF2": 0.03, "RPBE": 0.19, "ωB97M-V": 0.03}, {"member": "HfF₄(100)", "note": "[Hf with 2 Cl] + SiCl₄ → [Hf with 3 Cl] + SiFCl₃. By a learned potential, the surface with 3 Cl on its Hf atom and 3 F fewer is metastable by about 0.2 eV.", "r²SCAN+rVV10": 0.06, "HSE06-D3(BJ)": 0.06, "rev-vdW-DF2": 0.11, "ωB97M-V": 0.06}, {"member": "HfF₄(100) with one added HfF₄ unit", "note": "[Hf with 2 Cl] + SiCl₄ → [Hf with 3 Cl] + SiFCl₃. It starts from a rebuilt surface, 0.09 eV below the prepared one in r²SCAN+rVV10, in which the Hf atom has 6 F as neighbours. HSE06-D3(BJ), rev-vdW-DF2 and above all RPBE put the prepared surface below the rebuilt one, which shifts their values wherever only one side is rebuilt. With 2 Cl, 1 of the surface's own F has gone to a new site, and that state's energy includes this, on which the methods can differ much.", "HSE06-D3(BJ)": -0.41, "rev-vdW-DF2": -0.33, "RPBE": -0.64, "ωB97M-V": -0.2}, {"member": "InF₃(01-12)", "note": "[In with 2 Cl] + SiCl₄ → [In with 3 Cl] + SiFCl₃. With 3 Cl, 1 Cl lies under the surface, and no way there was calculated. So that state's energy isn't that of binding on top. By a learned potential, the surface with 3 Cl on its In atom and 3 F fewer is metastable by about 0.4 eV.", "r²SCAN+rVV10": -0.44, "rev-vdW-DF2": -0.43, "RPBE": -0.2, "ωB97M-V": -0.48}, {"member": "LaF₃(0001)", "note": "[La with 2 Cl] + SiCl₄ → [La with 3 Cl] + SiFCl₃.", "HSE06-D3(BJ)": -0.7, "rev-vdW-DF2": -0.55, "RPBE": -0.36, "ωB97M-V": -0.7}, {"member": "ScF₃(100) at its fivefold site", "note": "[Sc with 2 Cl] + SiCl₄ → [Sc with 3 Cl] + SiFCl₃. By a learned potential, the surface with 3 Cl on its Sc atom and 3 F fewer is metastable by about 0.4 eV. Its own record lists a doubt.", "r²SCAN+rVV10": -0.08, "HSE06-D3(BJ)": 0.06, "rev-vdW-DF2": 0.1, "ωB97M-V": -0.07}, {"member": "ScF₃(100) at its sixfold site", "note": "[Sc with 2 Cl] + SiCl₄ → [Sc with 3 Cl] + SiFCl₃. By a learned potential, the surface with 3 Cl on its Sc atom and 3 F fewer is metastable by about 0.4 eV. Its own record lists a doubt.", "r²SCAN+rVV10": 0.06, "HSE06-D3(BJ)": 0.08, "rev-vdW-DF2": 0.16, "RPBE": 0.4}, {"member": "SnF₄(001)", "note": "[Sn with 2 Cl] + SiCl₄ → [Sn with 3 Cl] + SiFCl₃. With 2 Cl, 1 Cl lies under the surface, and no way there was calculated. So that state's energy isn't that of binding on top. With 3 Cl, 1 Cl lies under the surface, and no way there was calculated. So that state's energy isn't that of binding on top. By a learned potential, the surface with 3 Cl on its Sn atom and 3 F fewer is metastable by about 0.8 eV.", "r²SCAN+rVV10": -0.09, "rev-vdW-DF2": -0.13, "RPBE": -0.01, "ωB97M-V": -0.04}, {"member": "YF₃(010)", "note": "[Y with 2 Cl] + SiCl₄ → [Y with 3 Cl] + SiFCl₃. With 2 Cl, a ligand is mainly bonded to a neighbouring Y atom. With 3 Cl, a ligand is mainly bonded to a neighbouring Y atom.", "r²SCAN+rVV10": -0.4, "HSE06-D3(BJ)": -0.41, "rev-vdW-DF2": -0.29, "RPBE": -0.09, "ωB97M-V": -0.42}, {"member": "YF₃(010) with one added YF₃ unit", "note": "[Y with 2 Cl] + SiCl₄ → [Y with 3 Cl] + SiFCl₃. By a learned potential, the surface with 3 Cl on its Y atom and 3 F fewer is metastable by about 0.3 eV.", "r²SCAN+rVV10": -0.28, "HSE06-D3(BJ)": -0.29, "rev-vdW-DF2": -0.18, "RPBE": 0.04, "ωB97M-V": -0.31}, {"member": "amorphous AlF₃", "note": "[Al with 2 Cl] + SiCl₄ → [Al with 3 Cl] + SiFCl₃. By a learned potential, the surface with 3 Cl on its Al atom and 3 F fewer is metastable by about 0.4 eV. Its own record lists a doubt.", "r²SCAN+rVV10": 0.37, "HSE06-D3(BJ)": 0.31, "rev-vdW-DF2": 0.38, "RPBE": 0.52}, {"member": "amorphous AlOF", "note": "No reliable value was found."}, {"member": "amorphous Al₂O₃ with 7.2 F per nm²", "note": "[Al with 2 Cl] + SiCl₄ → [Al with 3 Cl] + SiFCl₃. With 3 Cl, the Al atom has moved 2.5 Å from its site. By DFT, the surface with 3 Cl on its Al atom and 3 F fewer is metastable by about 0.5 eV. The whole face can rebuild to a lower form. Its own record lists a doubt.", "r²SCAN+rVV10": 0.25, "HSE06-D3(BJ)": 0.26, "rev-vdW-DF2": 0.25, "RPBE": 0.35}, {"member": "amorphous GaF₃", "note": "[Ga with 2 Cl] + SiCl₄ → [Ga with 3 Cl] + SiFCl₃. Its own record lists a doubt.", "r²SCAN+rVV10": -0.49, "HSE06-D3(BJ)": -0.43, "rev-vdW-DF2": -0.44, "RPBE": -0.16}, {"member": "amorphous HfF₄", "note": "[Hf with 2 Cl] + SiCl₄ → [Hf with 3 Cl] + SiFCl₃. Its own record lists a doubt.", "r²SCAN+rVV10": -0.11, "rev-vdW-DF2": -0.07, "RPBE": 0.07, "ωB97M-V": -0.1}, {"member": "amorphous HfOF₂", "note": "[Hf with 2 Cl] + SiCl₄ → [Hf with 3 Cl] + SiFCl₃. It starts from a rebuilt surface, 0.24 eV below the prepared one in r²SCAN+rVV10, in which the Hf atom has moved 2.1 Å and has 6 F and 1 O as neighbours. With 2 Cl, 1 of the surface's own F has gone to a new site, and that state's energy includes this, on which the methods can differ much. With 3 Cl, 1 of the surface's own F has gone to a new site, and that state's energy includes this, on which the methods can differ much. Its own record lists a doubt.", "r²SCAN+rVV10": -0.23, "HSE06-D3(BJ)": -0.23, "rev-vdW-DF2": -0.16, "ωB97M-V": -0.23}, {"member": "amorphous HfO₂ with 6.7 F per nm²", "note": "[Hf with 2 Cl] + SiCl₄ → [Hf with 3 Cl] + SiFCl₃. It starts from a rebuilt surface, 0.21 eV below the prepared one in r²SCAN+rVV10, in which the Hf atom has 5 F and 1 O as neighbours. An O and an F beside that atom have traded sites. The whole face can rebuild to a lower form. Its own record lists a doubt.", "r²SCAN+rVV10": -0.28, "HSE06-D3(BJ)": -0.3, "rev-vdW-DF2": -0.22, "RPBE": -0.17, "ωB97M-V": -0.29}, {"member": "amorphous ZrF₄", "note": "[Zr with 2 Cl] + SiCl₄ → [Zr with 3 Cl] + SiFCl₃. By a learned potential, the surface with 3 Cl on its Zr atom and 3 F fewer is metastable by about 0.3 eV. Its own record lists a doubt.", "r²SCAN+rVV10": -0.01, "HSE06-D3(BJ)": 0.22, "rev-vdW-DF2": 0.3, "ωB97M-V": 0.02}, {"member": "fluorinated anatase TiO₂(101), with 10.3 F per nm²", "note": "[Ti with 2 Cl] + SiCl₄ → [Ti with 3 Cl] + SiFCl₃. With 3 Cl, 1 of the surface's own O has changed site. That state's energy includes this, on which the methods can differ much. With 3 Cl, the Ti atom has moved 3.9 Å from its site, and is already partly removed. By a learned potential, the surface with 3 Cl on its Ti atom and 3 F fewer is metastable by about 1.5 eV.", "r²SCAN+rVV10": 0.99, "HSE06-D3(BJ)": 1.1, "rev-vdW-DF2": 0.86, "ωB97M-V": 1.01}, {"member": "fluorinated bixbyite In₂O₃(111), with 3.4 F per nm²", "note": "[In with 2 Cl] + SiCl₄ → [In with 3 Cl] + SiFCl₃. By a learned potential, the surface with 3 Cl on its In atom and 3 F fewer is metastable by about 0.6 eV.", "r²SCAN+rVV10": -0.82, "HSE06-D3(BJ)": -0.92, "rev-vdW-DF2": -0.76, "RPBE": -0.54, "ωB97M-V": -0.85}, {"member": "fluorinated bixbyite Y₂O₃(111), with 3.1 F per nm²", "note": "[Y with 2 Cl] + SiCl₄ → [Y with 3 Cl] + SiFCl₃. By a learned potential, the surface with 3 Cl on its Y atom and 3 F fewer is metastable by about 1.0 eV.", "r²SCAN+rVV10": -0.43, "HSE06-D3(BJ)": -0.5, "RPBE": -0.17, "ωB97M-V": -0.44}, {"member": "fluorinated monoclinic HfO₂(-111), with 18.3 F per nm²", "note": "[Hf with 2 Cl] + SiCl₄ → [Hf with 3 Cl] + SiFCl₃. It starts from a rebuilt surface, 1.19 eV below the prepared one in r²SCAN+rVV10, in which the Hf atom has already come out onto the surface, 6.3 Å from its site, and has 6 F as neighbours. An O and an F have also traded sites 8 Å from that atom, which gives 0.2 eV of that gain. The whole face can rebuild to a lower form. Its own record lists a doubt.", "r²SCAN+rVV10": -0.27, "HSE06-D3(BJ)": -0.29, "rev-vdW-DF2": -0.21, "RPBE": -0.1, "ωB97M-V": -0.28}, {"member": "fluorinated monoclinic ZrO₂(-111), with 18.0 F per nm²", "note": "[Zr with 2 Cl] + SiCl₄ → [Zr with 3 Cl] + SiFCl₃. It starts from a rebuilt surface, 0.85 eV below the prepared one in r²SCAN+rVV10, in which the Zr atom has already come out onto the surface, 6.4 Å from its site, and has 6 F as neighbours. An O and an F have also traded sites 8 Å from that atom, which gives 0.2 eV of that gain. The whole face can rebuild to a lower form. Its own record lists a doubt.", "r²SCAN+rVV10": -0.28, "HSE06-D3(BJ)": -0.27, "rev-vdW-DF2": -0.21, "ωB97M-V": -0.25}, {"member": "fluorinated rutile SnO₂(110), with 9.3 F per nm²", "note": "[Sn with 2 Cl] + SiCl₄ → [Sn with 3 Cl] + SiFCl₃. With 2 Cl, 1 of the surface's own O has changed site. That state's energy includes this, on which the methods can differ much. With 2 Cl, the Sn atom has moved 2.6 Å from its site, and is already partly removed. With 3 Cl, 1 of the surface's own O has changed site. That state's energy includes this, on which the methods can differ much. With 3 Cl, the Sn atom has moved 2.7 Å from its site, and is already partly removed. By a learned potential, the surface with 2 Cl on its Sn atom and 2 F fewer is metastable by about 2.5 eV. Its own record lists a doubt.", "r²SCAN+rVV10": -0.65, "HSE06-D3(BJ)": -0.71, "rev-vdW-DF2": -0.65}, {"member": "fluorinated α-Al₂O₃(0001), with 10.2 F per nm²", "note": "[Al with 2 Cl] + SiCl₄ → [Al with 3 Cl] + SiFCl₃. It starts from a rebuilt surface, 0.97 eV below the prepared one in r²SCAN+rVV10, in which the Al atom has moved 5.5 Å and has 3 F and 3 O as neighbours. With 3 Cl, 1 of the surface's own F has gone to a new site, and that state's energy includes this, on which the methods can differ much. By a learned potential, the surface with 3 Cl on its Al atom and 3 F fewer is metastable by about 0.3 eV. Its own record lists a doubt.", "r²SCAN+rVV10": 0.14, "HSE06-D3(BJ)": 0.04, "rev-vdW-DF2": 0.11, "RPBE": 0.09}, {"member": "fluorinated α-Al₂O₃(0001), with 15.3 F per nm²", "note": "[Al with 2 Cl] + SiCl₄ → [Al with 3 Cl] + SiFCl₃. By a learned potential, the surface with 3 Cl on its Al atom and 3 F fewer is metastable by about 0.2 eV. Its own record lists a doubt.", "r²SCAN+rVV10": 0.89, "HSE06-D3(BJ)": 0.76, "rev-vdW-DF2": 0.87, "ωB97M-V": 0.81}, {"member": "fluorinated β-Ga₂O₃(010), with 11.6 F per nm²", "note": "[Ga with 2 Cl] + SiCl₄ → [Ga with 3 Cl] + SiFCl₃. With 3 Cl, the Ga atom has moved 5.1 Å from its site, and is already partly removed. By a learned potential, the surface with 3 Cl on its Ga atom and 3 F fewer is metastable by about 1.0 eV. The whole face can rebuild to a lower form.", "r²SCAN+rVV10": 0.06, "HSE06-D3(BJ)": -0.17, "rev-vdW-DF2": -0.17, "ωB97M-V": 0.04}, {"member": "α-AlF₃(01-12) at its fivefold site", "note": "[Al with 2 Cl] + SiCl₄ → [Al with 3 Cl] + SiFCl₃. With 3 Cl, 1 Cl lies under the surface, and no way there was calculated. So that state's energy isn't that of binding on top. By a learned potential, the surface with 3 Cl on its Al atom and 3 F fewer is metastable by about 1.4 eV.", "r²SCAN+rVV10": 1.04, "HSE06-D3(BJ)": 0.95, "rev-vdW-DF2": 0.98, "ωB97M-V": 0.96}, {"member": "α-AlF₃(01-12) at its sixfold site", "note": "[Al with 2 Cl] + SiCl₄ → [Al with 3 Cl] + SiFCl₃. With 3 Cl, 1 Cl lies under the surface, and no way there was calculated. So that state's energy isn't that of binding on top. By a learned potential, the surface with 3 Cl on its Al atom and 3 F fewer is metastable by about 0.9 eV.", "r²SCAN+rVV10": 0.79, "HSE06-D3(BJ)": 0.63, "RPBE": 0.58, "ωB97M-V": 0.71}, {"member": "α-AlF₃(01-12) with one added AlF₃ unit", "note": "[Al with 2 Cl] + SiCl₄ → [Al with 3 Cl] + SiFCl₃. With 2 Cl, the Al atom has moved 3.6 Å from its site. With 3 Cl, the Al atom has moved 3.0 Å from its site. By a learned potential, the surface with 2 Cl on its Al atom and 2 F fewer is metastable by about 0.2 eV.", "r²SCAN+rVV10": -0.02, "HSE06-D3(BJ)": -0.07, "rev-vdW-DF2": 0.0, "RPBE": 0.08, "ωB97M-V": -0.04}, {"member": "α-AlF₃(11-20)", "note": "No reliable value was found."}, {"member": "β-ZrF₄(-111)", "note": "[Zr with 2 Cl] + SiCl₄ → [Zr with 3 Cl] + SiFCl₃.", "r²SCAN+rVV10": -0.06, "HSE06-D3(BJ)": -0.08, "rev-vdW-DF2": -0.01, "RPBE": 0.16, "ωB97M-V": -0.04}, {"member": "β-ZrF₄(100)", "note": "[Zr with 2 Cl] + SiCl₄ → [Zr with 3 Cl] + SiFCl₃.", "r²SCAN+rVV10": 0.05, "HSE06-D3(BJ)": 0.05, "rev-vdW-DF2": 0.11, "RPBE": 0.33, "ωB97M-V": 0.07}, {"member": "β-ZrF₄(100) with one added ZrF₄ unit", "note": "[Zr with 2 Cl] + SiCl₄ → [Zr with 3 Cl] + SiFCl₃. It starts from a rebuilt surface, 0.06 eV below the prepared one in r²SCAN+rVV10, in which the Zr atom has 6 F as neighbours. HSE06-D3(BJ), rev-vdW-DF2 and above all RPBE put the prepared surface below the rebuilt one, which shifts their values wherever only one side is rebuilt.", "r²SCAN+rVV10": -0.25, "HSE06-D3(BJ)": -0.3, "rev-vdW-DF2": -0.23, "ωB97M-V": -0.23}]}, {"quantity": "the energy for the atom to leave with its ligands, in eV", "methods_and_checks": ["A model of a step in thermal atomic layer etching. Materials and reagents are varied systematically, so this pair needn't be a known or workable etch. Each value is the energy of its equation's right side less the left, so a large positive one is a very unfavourable step. What isn't in square brackets is a gas. Each gas is the one written molecule, though some would condense or form dimers, as those of Al and Ga do strongly. Plane-wave PAW DFT, with no zero-point terms. Learned potentials proposed the structures, r²SCAN+rVV10 converged them, and any other method is a single point on those. RPBE has no dispersion term, so can put a state that dispersion binds, as it does a large adsorbed molecule, far too high. This sort missed our check against the temperatures at which chlorosilanes and TiCl₄ begin to etch fluoride powders, which tests only an order. Over 17 cases, the energy of an atom's whole removal from one flat face in r²SCAN+rVV10 put 28 of 38 like pairs (74%) in the measured order, where the mark was 75% and chance gives 50%. Those cases rest on seven slabs, and no other ligand or sort of surface was tested. With two or more ligands on the atom, one search alone can miss a far lower form. "], "members": [{"member": "CrF₃(01-12) at its fivefold site", "note": "[Cr with 3 Cl] → [vacancy] + CrCl₃. By a learned potential, the surface with 3 Cl on its Cr atom and 3 F fewer is metastable by about 0.8 eV. In r²SCAN+rVV10 the vacancy can heal by 1.5 eV. HSE06-D3(BJ) and rev-vdW-DF2 are less sure here. Its own record lists a doubt. ", "r²SCAN+rVV10": 5.38, "HSE06-D3(BJ)": 4.06, "rev-vdW-DF2": 4.06, "RPBE": 1.37}, {"member": "FeF₃(01-12) at its fivefold site", "note": "[Fe with 3 Cl] → [vacancy] + FeCl₃. With 3 Cl, 1 Cl lies under the surface, and no way there was calculated. So that state's energy isn't that of binding on top. By a learned potential, the surface with 3 Cl on its Fe atom and 3 F fewer is metastable by about 0.3 eV. In r²SCAN+rVV10 the vacancy can heal by 0.5 eV. HSE06-D3(BJ) is less sure here.", "r²SCAN+rVV10": 3.48, "HSE06-D3(BJ)": 2.69, "rev-vdW-DF2": 2.45, "ωB97M-V": 3.54}, {"member": "GaF₃(01-12) at its fivefold site", "note": "[Ga with 3 Cl] → [vacancy] + GaCl₃. With 3 Cl, the Ga atom has moved 3.3 Å from its site, and is already partly removed. By a learned potential, the surface with 3 Cl on its Ga atom and 3 F fewer is metastable by about 1.3 eV. In r²SCAN+rVV10 the vacancy can heal by 1.1 eV.", "r²SCAN+rVV10": 2.68, "HSE06-D3(BJ)": 2.34, "RPBE": 0.7, "ωB97M-V": 2.53}, {"member": "GaF₃(01-12) at its sixfold site", "note": "[Ga with 3 Cl] → [vacancy] + GaCl₃. By a learned potential, the surface with 3 Cl on its Ga atom and 3 F fewer is metastable by about 0.8 eV. In r²SCAN+rVV10 the vacancy can heal by 1.0 eV.", "r²SCAN+rVV10": 2.94, "HSE06-D3(BJ)": 2.5, "rev-vdW-DF2": 2.11, "RPBE": -0.06, "ωB97M-V": 2.71}, {"member": "GaF₃(01-12) with one added GaF₃ unit", "note": "[Ga with 3 Cl] → [vacancy] + GaCl₃.", "r²SCAN+rVV10": 2.31, "HSE06-D3(BJ)": 1.98, "rev-vdW-DF2": 1.7, "RPBE": 0.26, "ωB97M-V": 2.18}, {"member": "HfF₄(-111)", "note": "[Hf with 3 Cl] → [vacancy] + HfFCl₃. By a learned potential, the surface with 3 Cl on its Hf atom and 3 F fewer is metastable by about 0.3 eV. This slab ends otherwise than ZrF₄'s of the same face, with two terminal F on the site for one, so their difference isn't the element's.", "r²SCAN+rVV10": 2.55, "HSE06-D3(BJ)": 2.51, "rev-vdW-DF2": 2.0, "RPBE": 0.53, "ωB97M-V": 2.54}, {"member": "HfF₄(100)", "note": "[Hf with 3 Cl] → [vacancy] + HfFCl₃. By a learned potential, the surface with 3 Cl on its Hf atom and 3 F fewer is metastable by about 0.2 eV.", "r²SCAN+rVV10": 3.01, "HSE06-D3(BJ)": 2.7, "rev-vdW-DF2": 2.08, "RPBE": -0.3, "ωB97M-V": 3.12}, {"member": "HfF₄(100) with one added HfF₄ unit", "note": "[Hf with 3 Cl] → [vacancy] + HfFCl₃. It starts from a rebuilt surface, 0.09 eV below the prepared one in r²SCAN+rVV10, in which the Hf atom has 6 F as neighbours. HSE06-D3(BJ), rev-vdW-DF2 and above all RPBE put the prepared surface below the rebuilt one, which shifts their values wherever only one side is rebuilt.", "r²SCAN+rVV10": 1.85, "HSE06-D3(BJ)": 1.57, "rev-vdW-DF2": 1.21, "RPBE": -0.49, "ωB97M-V": 1.93}, {"member": "InF₃(01-12)", "note": "[In with 3 Cl] → [vacancy] + InCl₃. With 3 Cl, 1 Cl lies under the surface, and no way there was calculated. So that state's energy isn't that of binding on top. By a learned potential, the surface with 3 Cl on its In atom and 3 F fewer is metastable by about 0.4 eV.", "r²SCAN+rVV10": 3.2, "HSE06-D3(BJ)": 2.87, "rev-vdW-DF2": 2.42, "RPBE": 0.58, "ωB97M-V": 3.04}, {"member": "LaF₃(0001)", "note": "[La with 3 Cl] → [vacancy] + LaCl₃.", "r²SCAN+rVV10": 6.86, "HSE06-D3(BJ)": 6.67, "rev-vdW-DF2": 5.91, "RPBE": 3.08, "ωB97M-V": 7.21}, {"member": "ScF₃(100) at its fivefold site", "note": "[Sc with 3 Cl] → [vacancy] + ScCl₃. By a learned potential, the surface with 3 Cl on its Sc atom and 3 F fewer is metastable by about 0.4 eV. In r²SCAN+rVV10 the vacancy can heal by 0.5 eV. Its own record lists a doubt.", "r²SCAN+rVV10": 4.86, "HSE06-D3(BJ)": 5.12, "rev-vdW-DF2": 4.36, "RPBE": 3.2, "ωB97M-V": 5.0}, {"member": "ScF₃(100) at its sixfold site", "note": "[Sc with 3 Cl] → [vacancy] + ScCl₃. By a learned potential, the surface with 3 Cl on its Sc atom and 3 F fewer is metastable by about 0.4 eV. Its own record lists a doubt.", "r²SCAN+rVV10": 4.28, "HSE06-D3(BJ)": 4.67, "rev-vdW-DF2": 3.89, "RPBE": 2.91, "ωB97M-V": 4.34}, {"member": "SnF₄(001)", "note": "[Sn with 3 Cl] → [vacancy] + SnFCl₃. With 3 Cl, 1 Cl lies under the surface, and no way there was calculated. So that state's energy isn't that of binding on top. By a learned potential, the surface with 3 Cl on its Sn atom and 3 F fewer is metastable by about 0.8 eV.", "r²SCAN+rVV10": 2.77, "HSE06-D3(BJ)": 2.5, "rev-vdW-DF2": 1.79, "RPBE": -0.26, "ωB97M-V": 2.57}, {"member": "YF₃(010)", "note": "[Y with 3 Cl] → [vacancy] + YCl₃. With 3 Cl, a ligand is mainly bonded to a neighbouring Y atom.", "r²SCAN+rVV10": 6.31, "HSE06-D3(BJ)": 5.89, "rev-vdW-DF2": 5.39, "RPBE": 2.78, "ωB97M-V": 6.52}, {"member": "YF₃(010) with one added YF₃ unit", "note": "[Y with 3 Cl] → [vacancy] + YCl₃. By a learned potential, the surface with 3 Cl on its Y atom and 3 F fewer is metastable by about 0.3 eV.", "r²SCAN+rVV10": 2.99, "HSE06-D3(BJ)": 2.95, "rev-vdW-DF2": 2.53, "RPBE": 1.01, "ωB97M-V": 2.99}, {"member": "amorphous AlF₃", "note": "[Al with 3 Cl] → [vacancy] + AlCl₃. By a learned potential, the surface with 3 Cl on its Al atom and 3 F fewer is metastable by about 0.4 eV. Its own record lists a doubt.", "r²SCAN+rVV10": 3.34, "HSE06-D3(BJ)": 3.09, "rev-vdW-DF2": 2.79, "RPBE": 1.24, "ωB97M-V": 3.26}, {"member": "amorphous AlOF", "note": "No reliable value was found."}, {"member": "amorphous Al₂O₃ with 7.2 F per nm²", "note": "[Al with 3 Cl] → [vacancy] + AlCl₃. With 3 Cl, the Al atom has moved 2.5 Å from its site. By DFT, the surface with 3 Cl on its Al atom and 3 F fewer is metastable by about 0.5 eV. The whole face can rebuild to a lower form. Its own record lists a doubt.", "r²SCAN+rVV10": 2.56, "HSE06-D3(BJ)": 2.64, "rev-vdW-DF2": 2.18, "RPBE": 1.03, "ωB97M-V": 2.58}, {"member": "amorphous GaF₃", "note": "[Ga with 3 Cl] → [vacancy] + GaCl₃. In r²SCAN+rVV10 the vacancy can heal by 0.1 eV. Its own record lists a doubt.", "r²SCAN+rVV10": 2.37, "HSE06-D3(BJ)": 2.09, "rev-vdW-DF2": 1.8, "RPBE": 0.54, "ωB97M-V": 2.25}, {"member": "amorphous HfF₄", "note": "[Hf with 3 Cl] → [vacancy] + HfFCl₃. Its own record lists a doubt.", "r²SCAN+rVV10": 2.69, "HSE06-D3(BJ)": 2.54, "rev-vdW-DF2": 1.97, "RPBE": 0.1, "ωB97M-V": 2.78}, {"member": "amorphous HfOF₂", "note": "[Hf with 3 Cl] → [vacancy] + HfFCl₃. It starts from a rebuilt surface, 0.24 eV below the prepared one in r²SCAN+rVV10, in which the Hf atom has moved 2.1 Å and has 6 F and 1 O as neighbours. With 3 Cl, 1 of the surface's own F has gone to a new site, and that state's energy includes this, on which the methods can differ much. Its own record lists a doubt.", "r²SCAN+rVV10": 2.82, "HSE06-D3(BJ)": 2.53, "rev-vdW-DF2": 2.04, "ωB97M-V": 2.96}, {"member": "amorphous HfO₂ with 6.7 F per nm²", "note": "[Hf with 3 Cl] → [vacancy] + HfFCl₃. It starts from a rebuilt surface, 0.21 eV below the prepared one in r²SCAN+rVV10, in which the Hf atom has 5 F and 1 O as neighbours. An O and an F beside that atom have traded sites. Around the vacancy, 1 of the surface's own O has changed site. That state's energy includes this, on which the methods can differ much. The whole face can rebuild to a lower form. Its own record lists a doubt.", "r²SCAN+rVV10": 4.38, "HSE06-D3(BJ)": 4.38, "rev-vdW-DF2": 3.59, "RPBE": 1.8, "ωB97M-V": 4.55}, {"member": "amorphous ZrF₄", "note": "[Zr with 3 Cl] → [vacancy] + ZrFCl₃. By a learned potential, the surface with 3 Cl on its Zr atom and 3 F fewer is metastable by about 0.3 eV. Its own record lists a doubt.", "r²SCAN+rVV10": 2.15, "HSE06-D3(BJ)": 1.89, "rev-vdW-DF2": 1.45, "RPBE": -0.6, "ωB97M-V": 2.19}, {"member": "fluorinated anatase TiO₂(101), with 10.3 F per nm²", "note": "[Ti with 3 Cl] → [vacancy] + TiFCl₃. With 3 Cl, 1 of the surface's own O has changed site. That state's energy includes this, on which the methods can differ much. With 3 Cl, the Ti atom has moved 3.9 Å from its site, and is already partly removed. Around the vacancy, 1 of the surface's own O has changed site. That state's energy includes this, on which the methods can differ much. By a learned potential, the surface with 3 Cl on its Ti atom and 3 F fewer is metastable by about 1.5 eV.", "r²SCAN+rVV10": 2.07, "HSE06-D3(BJ)": 2.22, "RPBE": 0.08, "ωB97M-V": 2.11}, {"member": "fluorinated bixbyite In₂O₃(111), with 3.4 F per nm²", "note": "[In with 3 Cl] → [vacancy] + InCl₃. By a learned potential, the surface with 3 Cl on its In atom and 3 F fewer is metastable by about 0.6 eV.", "r²SCAN+rVV10": 5.78, "HSE06-D3(BJ)": 5.65, "rev-vdW-DF2": 4.73, "RPBE": 2.57, "ωB97M-V": 5.88}, {"member": "fluorinated bixbyite Y₂O₃(111), with 3.1 F per nm²", "note": "[Y with 3 Cl] → [vacancy] + YCl₃. By a learned potential, the surface with 3 Cl on its Y atom and 3 F fewer is metastable by about 1.0 eV.", "r²SCAN+rVV10": 8.51, "HSE06-D3(BJ)": 8.61, "rev-vdW-DF2": 7.69, "RPBE": 5.39, "ωB97M-V": 8.85}, {"member": "fluorinated monoclinic HfO₂(-111), with 18.3 F per nm²", "note": "[Hf with 3 Cl] → [vacancy] + HfFCl₃. It starts from a rebuilt surface, 1.19 eV below the prepared one in r²SCAN+rVV10, in which the Hf atom has already come out onto the surface, 6.3 Å from its site, and has 6 F as neighbours. An O and an F have also traded sites 8 Å from that atom, which gives 0.2 eV of that gain. The whole face can rebuild to a lower form. Its own record lists a doubt.", "r²SCAN+rVV10": 2.6, "HSE06-D3(BJ)": 2.53, "rev-vdW-DF2": 2.04, "RPBE": 0.69, "ωB97M-V": 2.74}, {"member": "fluorinated monoclinic ZrO₂(-111), with 18.0 F per nm²", "note": "[Zr with 3 Cl] → [vacancy] + ZrFCl₃. It starts from a rebuilt surface, 0.85 eV below the prepared one in r²SCAN+rVV10, in which the Zr atom has already come out onto the surface, 6.4 Å from its site, and has 6 F as neighbours. An O and an F have also traded sites 8 Å from that atom, which gives 0.2 eV of that gain. The whole face can rebuild to a lower form. Its own record lists a doubt.", "r²SCAN+rVV10": 2.51, "HSE06-D3(BJ)": 2.43, "rev-vdW-DF2": 1.98, "RPBE": 0.59, "ωB97M-V": 2.6}, {"member": "fluorinated rutile SnO₂(110), with 9.3 F per nm²", "note": "[Sn with 3 Cl] → [vacancy] + SnFCl₃. With 3 Cl, 1 of the surface's own O has changed site. That state's energy includes this, on which the methods can differ much. With 3 Cl, the Sn atom has moved 2.7 Å from its site, and is already partly removed. By a learned potential, the surface with 3 Cl on its Sn atom and 3 F fewer is metastable by about 2.3 eV. Its own record lists a doubt.", "r²SCAN+rVV10": 2.75, "HSE06-D3(BJ)": 2.78, "rev-vdW-DF2": 2.13, "RPBE": 0.57, "ωB97M-V": 2.78}, {"member": "fluorinated α-Al₂O₃(0001), with 10.2 F per nm²", "note": "[Al with 3 Cl] → [vacancy] + AlCl₃. It starts from a rebuilt surface, 0.97 eV below the prepared one in r²SCAN+rVV10, in which the Al atom has moved 5.5 Å and has 3 F and 3 O as neighbours. With 3 Cl, 1 of the surface's own F has gone to a new site, and that state's energy includes this, on which the methods can differ much. By a learned potential, the surface with 3 Cl on its Al atom and 3 F fewer is metastable by about 0.3 eV. Its own record lists a doubt.", "r²SCAN+rVV10": 3.82, "HSE06-D3(BJ)": 4.0, "rev-vdW-DF2": 3.45, "RPBE": 2.26, "ωB97M-V": 3.77}, {"member": "fluorinated α-Al₂O₃(0001), with 15.3 F per nm²", "note": "[Al with 3 Cl] → [vacancy] + AlCl₃. By a learned potential, the surface with 3 Cl on its Al atom and 3 F fewer is metastable by about 0.2 eV. Its own record lists a doubt.", "r²SCAN+rVV10": 1.6, "HSE06-D3(BJ)": 1.8, "rev-vdW-DF2": 1.0, "RPBE": -1.31, "ωB97M-V": 1.68}, {"member": "fluorinated β-Ga₂O₃(010), with 11.6 F per nm²", "note": "[Ga with 3 Cl] → [vacancy] + GaCl₃. With 3 Cl, the Ga atom has moved 5.1 Å from its site, and is already partly removed. By a learned potential, the surface with 3 Cl on its Ga atom and 3 F fewer is metastable by about 1.0 eV. In r²SCAN+rVV10 the vacancy can heal by 1.2 eV. The whole face can rebuild to a lower form.", "r²SCAN+rVV10": 3.6, "HSE06-D3(BJ)": 3.44, "rev-vdW-DF2": 3.0, "RPBE": 1.46, "ωB97M-V": 3.56}, {"member": "α-AlF₃(01-12) at its fivefold site", "note": "[Al with 3 Cl] → [vacancy] + AlCl₃. With 3 Cl, 1 Cl lies under the surface, and no way there was calculated. So that state's energy isn't that of binding on top. By a learned potential, the surface with 3 Cl on its Al atom and 3 F fewer is metastable by about 1.4 eV. In r²SCAN+rVV10 the vacancy can heal by 0.7 eV.", "r²SCAN+rVV10": 3.27, "HSE06-D3(BJ)": 2.98, "rev-vdW-DF2": 2.52, "ωB97M-V": 3.2}, {"member": "α-AlF₃(01-12) at its sixfold site", "note": "[Al with 3 Cl] → [vacancy] + AlCl₃. With 3 Cl, 1 Cl lies under the surface, and no way there was calculated. So that state's energy isn't that of binding on top. By a learned potential, the surface with 3 Cl on its Al atom and 3 F fewer is metastable by about 0.9 eV. In r²SCAN+rVV10 the vacancy can heal by 0.8 eV.", "r²SCAN+rVV10": 3.85, "HSE06-D3(BJ)": 3.65, "rev-vdW-DF2": 3.16, "RPBE": 1.31, "ωB97M-V": 3.79}, {"member": "α-AlF₃(01-12) with one added AlF₃ unit", "note": "[Al with 3 Cl] → [vacancy] + AlCl₃. With 3 Cl, the Al atom has moved 3.0 Å from its site.", "r²SCAN+rVV10": 2.88, "HSE06-D3(BJ)": 2.7, "rev-vdW-DF2": 2.37, "RPBE": 1.05, "ωB97M-V": 2.79}, {"member": "α-AlF₃(11-20)", "note": "No reliable value was found."}, {"member": "β-ZrF₄(-111)", "note": "[Zr with 3 Cl] → [vacancy] + ZrFCl₃.", "r²SCAN+rVV10": 2.08, "HSE06-D3(BJ)": 1.94, "rev-vdW-DF2": 1.42, "ωB97M-V": 2.1}, {"member": "β-ZrF₄(100)", "note": "[Zr with 3 Cl] → [vacancy] + ZrFCl₃.", "r²SCAN+rVV10": 2.85, "HSE06-D3(BJ)": 2.62, "rev-vdW-DF2": 2.0, "RPBE": -0.41, "ωB97M-V": 2.97}, {"member": "β-ZrF₄(100) with one added ZrF₄ unit", "note": "[Zr with 3 Cl] → [vacancy] + ZrFCl₃. It starts from a rebuilt surface, 0.06 eV below the prepared one in r²SCAN+rVV10, in which the Zr atom has 6 F as neighbours. HSE06-D3(BJ), rev-vdW-DF2 and above all RPBE put the prepared surface below the rebuilt one, which shifts their values wherever only one side is rebuilt.", "r²SCAN+rVV10": 1.78, "rev-vdW-DF2": 1.18, "RPBE": -0.55, "ωB97M-V": 1.82}]}, {"quantity": "the energy of the whole removal from this site, in eV", "methods_and_checks": ["A model of a step in thermal atomic layer etching. Materials and reagents are varied systematically, so this pair needn't be a known or workable etch. Each value is the energy of its equation's right side less the left, so a large positive one is a very unfavourable step. What isn't in square brackets is a gas. Each gas is the one written molecule, though some would condense or form dimers, as those of Al and Ga do strongly. Plane-wave PAW DFT, with no zero-point terms. Learned potentials proposed the structures, r²SCAN+rVV10 converged them, and any other method is a single point on those. RPBE has no dispersion term, so can put a state that dispersion binds, as it does a large adsorbed molecule, far too high. This sort missed our check against the temperatures at which chlorosilanes and TiCl₄ begin to etch fluoride powders, which tests only an order. Over 17 cases, the energy of an atom's whole removal from one flat face in r²SCAN+rVV10 put 28 of 38 like pairs (74%) in the measured order, where the mark was 75% and chance gives 50%. Those cases rest on seven slabs, and no other ligand or sort of surface was tested. With two or more ligands on the atom, one search alone can miss a far lower form. "], "members": [{"member": "CrF₃(01-12) at its fivefold site", "note": "[surface] + 3 HCl → [vacancy] + CrCl₃ + 3 HF. In r²SCAN+rVV10 the vacancy can heal by 1.5 eV. HSE06-D3(BJ) and rev-vdW-DF2 are less sure here. Its own record lists a doubt. ", "r²SCAN+rVV10": 5.92, "HSE06-D3(BJ)": 5.42, "rev-vdW-DF2": 4.54, "RPBE": 2.9}, {"member": "FeF₃(01-12) at its fivefold site", "note": "[surface] + 3 HCl → [vacancy] + FeCl₃ + 3 HF. In r²SCAN+rVV10 the vacancy can heal by 0.5 eV. HSE06-D3(BJ) is less sure here.", "r²SCAN+rVV10": 3.91, "HSE06-D3(BJ)": 3.31, "rev-vdW-DF2": 2.83, "RPBE": 1.55, "ωB97M-V": 4.06}, {"member": "GaF₃(01-12) at its fivefold site", "note": "[surface] + 3 HCl → [vacancy] + GaCl₃ + 3 HF. In r²SCAN+rVV10 the vacancy can heal by 1.1 eV.", "r²SCAN+rVV10": 3.61, "HSE06-D3(BJ)": 2.89, "rev-vdW-DF2": 2.62, "ωB97M-V": 3.36}, {"member": "GaF₃(01-12) at its sixfold site", "note": "[surface] + 3 HCl → [vacancy] + GaCl₃ + 3 HF. In r²SCAN+rVV10 the vacancy can heal by 1.0 eV.", "r²SCAN+rVV10": 3.52, "HSE06-D3(BJ)": 2.76, "rev-vdW-DF2": 2.51, "RPBE": 0.97, "ωB97M-V": 3.2}, {"member": "GaF₃(01-12) with one added GaF₃ unit", "note": "[surface] + 3 HCl → [vacancy] + GaCl₃ + 3 HF.", "r²SCAN+rVV10": 1.86, "HSE06-D3(BJ)": 1.14, "rev-vdW-DF2": 1.05, "RPBE": -0.14}, {"member": "HfF₄(-111)", "note": "[surface] + 3 HCl → [vacancy] + HfFCl₃ + 3 HF. This slab ends otherwise than ZrF₄'s of the same face, with two terminal F on the site for one, so their difference isn't the element's.", "r²SCAN+rVV10": 3.52, "HSE06-D3(BJ)": 3.17, "rev-vdW-DF2": 2.98, "RPBE": 1.82, "ωB97M-V": 3.51}, {"member": "HfF₄(100)", "note": "[surface] + 3 HCl → [vacancy] + HfFCl₃ + 3 HF.", "r²SCAN+rVV10": 4.21, "HSE06-D3(BJ)": 3.6, "rev-vdW-DF2": 3.32, "RPBE": 1.47, "ωB97M-V": 4.24}, {"member": "HfF₄(100) with one added HfF₄ unit", "note": "[surface] + 3 HCl → [vacancy] + HfFCl₃ + 3 HF. It starts from a rebuilt surface, 0.09 eV below the prepared one in r²SCAN+rVV10, in which the Hf atom has 6 F as neighbours. HSE06-D3(BJ), rev-vdW-DF2 and above all RPBE put the prepared surface below the rebuilt one, which shifts their values wherever only one side is rebuilt.", "r²SCAN+rVV10": 2.77, "HSE06-D3(BJ)": 1.98, "rev-vdW-DF2": 1.9, "ωB97M-V": 2.82}, {"member": "InF₃(01-12)", "note": "[surface] + 3 HCl → [vacancy] + InCl₃ + 3 HF.", "r²SCAN+rVV10": 3.01, "HSE06-D3(BJ)": 2.31, "rev-vdW-DF2": 2.08, "RPBE": 0.81, "ωB97M-V": 2.75}, {"member": "LaF₃(0001)", "note": "[surface] + 3 HCl → [vacancy] + LaCl₃ + 3 HF.", "r²SCAN+rVV10": 6.46, "HSE06-D3(BJ)": 5.82, "rev-vdW-DF2": 5.66, "RPBE": 3.37, "ωB97M-V": 6.64}, {"member": "ScF₃(100) at its fivefold site", "note": "[surface] + 3 HCl → [vacancy] + ScCl₃ + 3 HF. In r²SCAN+rVV10 the vacancy can heal by 0.5 eV. Its own record lists a doubt.", "r²SCAN+rVV10": 5.43, "HSE06-D3(BJ)": 5.75, "rev-vdW-DF2": 5.31, "RPBE": 5.08, "ωB97M-V": 5.5}, {"member": "ScF₃(100) at its sixfold site", "note": "[surface] + 3 HCl → [vacancy] + ScCl₃ + 3 HF. Its own record lists a doubt.", "r²SCAN+rVV10": 4.96, "HSE06-D3(BJ)": 5.3, "rev-vdW-DF2": 4.87, "RPBE": 4.7, "ωB97M-V": 5.0}, {"member": "SnF₄(001)", "note": "[surface] + 3 HCl → [vacancy] + SnFCl₃ + 3 HF.", "r²SCAN+rVV10": 3.42, "HSE06-D3(BJ)": 2.64, "rev-vdW-DF2": 2.13, "RPBE": 0.4, "ωB97M-V": 3.08}, {"member": "YF₃(010)", "note": "[surface] + 3 HCl → [vacancy] + YCl₃ + 3 HF.", "r²SCAN+rVV10": 6.68, "HSE06-D3(BJ)": 5.91, "rev-vdW-DF2": 5.9, "RPBE": 3.78, "ωB97M-V": 6.77}, {"member": "YF₃(010) with one added YF₃ unit", "note": "[surface] + 3 HCl → [vacancy] + YCl₃ + 3 HF.", "r²SCAN+rVV10": 3.61, "HSE06-D3(BJ)": 3.27, "rev-vdW-DF2": 3.3, "RPBE": 2.19, "ωB97M-V": 3.53}, {"member": "amorphous AlF₃", "note": "[surface] + 3 HCl → [vacancy] + AlCl₃ + 3 HF. Its own record lists a doubt.", "r²SCAN+rVV10": 5.06, "HSE06-D3(BJ)": 4.4, "rev-vdW-DF2": 4.41, "RPBE": 3.05, "ωB97M-V": 4.86}, {"member": "amorphous AlOF", "note": "[surface] + 3 HCl → [vacancy] + AlCl₃ + 3 HF. It starts from a rebuilt surface, 0.21 eV below the prepared one in r²SCAN+rVV10, in which the Al atom has 4 F and 2 O as neighbours. An O and an F have also traded sites about 5 Å from that atom, which gives 0.05 eV of that gain. Around the vacancy, 1 of the surface's own O has changed site. That state's energy includes this, on which the methods can differ much. In r²SCAN+rVV10 the vacancy can heal by 0.8 eV. Its own record lists a doubt.", "r²SCAN+rVV10": 6.24, "HSE06-D3(BJ)": 5.7, "rev-vdW-DF2": 5.31, "RPBE": 3.41, "ωB97M-V": 6.07}, {"member": "amorphous Al₂O₃ with 7.2 F per nm²", "note": "[surface] + 3 HCl → [vacancy] + AlCl₃ + 3 HF. The whole face can rebuild to a lower form. Its own record lists a doubt.", "r²SCAN+rVV10": 3.99, "HSE06-D3(BJ)": 3.68, "rev-vdW-DF2": 3.48, "RPBE": 2.37, "ωB97M-V": 3.81}, {"member": "amorphous GaF₃", "note": "[surface] + 3 HCl → [vacancy] + GaCl₃ + 3 HF. In r²SCAN+rVV10 the vacancy can heal by 0.1 eV. Its own record lists a doubt.", "r²SCAN+rVV10": 1.96, "HSE06-D3(BJ)": 1.43, "rev-vdW-DF2": 1.34, "RPBE": 0.6, "ωB97M-V": 1.8}, {"member": "amorphous HfF₄", "note": "[surface] + 3 HCl → [vacancy] + HfFCl₃ + 3 HF. Its own record lists a doubt.", "r²SCAN+rVV10": 3.56, "HSE06-D3(BJ)": 3.1, "rev-vdW-DF2": 2.86, "RPBE": 1.37, "ωB97M-V": 3.61}, {"member": "amorphous HfOF₂", "note": "[surface] + 3 HCl → [vacancy] + HfFCl₃ + 3 HF. It starts from a rebuilt surface, 0.24 eV below the prepared one in r²SCAN+rVV10, in which the Hf atom has moved 2.1 Å and has 6 F and 1 O as neighbours. Its own record lists a doubt.", "r²SCAN+rVV10": 3.75, "HSE06-D3(BJ)": 3.02, "rev-vdW-DF2": 2.88, "ωB97M-V": 3.84}, {"member": "amorphous HfO₂ with 6.7 F per nm²", "note": "[surface] + 3 HCl → [vacancy] + HfFCl₃ + 3 HF. It starts from a rebuilt surface, 0.21 eV below the prepared one in r²SCAN+rVV10, in which the Hf atom has 5 F and 1 O as neighbours. An O and an F beside that atom have traded sites. Around the vacancy, 1 of the surface's own O has changed site. That state's energy includes this, on which the methods can differ much. The whole face can rebuild to a lower form. Its own record lists a doubt.", "r²SCAN+rVV10": 5.09, "HSE06-D3(BJ)": 4.64, "rev-vdW-DF2": 4.26, "RPBE": 2.63, "ωB97M-V": 5.22}, {"member": "amorphous ZrF₄", "note": "[surface] + 3 HCl → [vacancy] + ZrFCl₃ + 3 HF. Its own record lists a doubt.", "r²SCAN+rVV10": 3.56, "HSE06-D3(BJ)": 3.16, "rev-vdW-DF2": 3.07, "ωB97M-V": 3.63}, {"member": "fluorinated anatase TiO₂(101), with 10.3 F per nm²", "note": "[surface] + 3 HCl → [vacancy] + TiFCl₃ + 3 HF. Around the vacancy, 1 of the surface's own O has changed site. That state's energy includes this, on which the methods can differ much.", "r²SCAN+rVV10": 4.18, "HSE06-D3(BJ)": 4.05, "rev-vdW-DF2": 3.48, "RPBE": 1.88, "ωB97M-V": 4.25}, {"member": "fluorinated bixbyite In₂O₃(111), with 3.4 F per nm²", "note": "[surface] + 3 HCl → [vacancy] + InCl₃ + 3 HF.", "r²SCAN+rVV10": 4.8, "HSE06-D3(BJ)": 4.07, "rev-vdW-DF2": 3.78, "RPBE": 2.2, "ωB97M-V": 4.76}, {"member": "fluorinated bixbyite Y₂O₃(111), with 3.1 F per nm²", "note": "[surface] + 3 HCl → [vacancy] + YCl₃ + 3 HF.", "r²SCAN+rVV10": 8.68, "HSE06-D3(BJ)": 8.25, "rev-vdW-DF2": 7.97, "RPBE": 6.11, "ωB97M-V": 8.96}, {"member": "fluorinated monoclinic HfO₂(-111), with 18.3 F per nm²", "note": "[surface] + 3 HCl → [vacancy] + HfFCl₃ + 3 HF. It starts from a rebuilt surface, 1.19 eV below the prepared one in r²SCAN+rVV10, in which the Hf atom has already come out onto the surface, 6.3 Å from its site, and has 6 F as neighbours. An O and an F have also traded sites 8 Å from that atom, which gives 0.2 eV of that gain. The whole face can rebuild to a lower form. Its own record lists a doubt.", "r²SCAN+rVV10": 3.34, "HSE06-D3(BJ)": 2.96, "rev-vdW-DF2": 2.82, "RPBE": 1.69, "ωB97M-V": 3.42}, {"member": "fluorinated monoclinic ZrO₂(-111), with 18.0 F per nm²", "note": "[surface] + 3 HCl → [vacancy] + ZrFCl₃ + 3 HF. It starts from a rebuilt surface, 0.85 eV below the prepared one in r²SCAN+rVV10, in which the Zr atom has already come out onto the surface, 6.4 Å from its site, and has 6 F as neighbours. An O and an F have also traded sites 8 Å from that atom, which gives 0.2 eV of that gain. The whole face can rebuild to a lower form. Its own record lists a doubt.", "r²SCAN+rVV10": 3.25, "HSE06-D3(BJ)": 2.89, "rev-vdW-DF2": 2.77, "ωB97M-V": 3.36}, {"member": "fluorinated rutile SnO₂(110), with 9.3 F per nm²", "note": "[surface] + 3 HCl → [vacancy] + SnFCl₃ + 3 HF. Its own record lists a doubt.", "r²SCAN+rVV10": 4.82, "HSE06-D3(BJ)": 4.33, "rev-vdW-DF2": 3.55, "RPBE": 1.6, "ωB97M-V": 4.76}, {"member": "fluorinated α-Al₂O₃(0001), with 10.2 F per nm²", "note": "[surface] + 3 HCl → [vacancy] + AlCl₃ + 3 HF. It starts from a rebuilt surface, 0.97 eV below the prepared one in r²SCAN+rVV10, in which the Al atom has moved 5.5 Å and has 3 F and 3 O as neighbours. Its own record lists a doubt.", "r²SCAN+rVV10": 5.13, "HSE06-D3(BJ)": 4.75, "rev-vdW-DF2": 4.61, "RPBE": 3.48, "ωB97M-V": 4.96}, {"member": "fluorinated α-Al₂O₃(0001), with 15.3 F per nm²", "note": "[surface] + 3 HCl → [vacancy] + AlCl₃ + 3 HF. Its own record lists a doubt.", "r²SCAN+rVV10": 5.53, "HSE06-D3(BJ)": 5.07, "rev-vdW-DF2": 4.73, "RPBE": 3.07, "ωB97M-V": 5.33}, {"member": "fluorinated β-Ga₂O₃(010), with 11.6 F per nm²", "note": "[surface] + 3 HCl → [vacancy] + GaCl₃ + 3 HF. In r²SCAN+rVV10 the vacancy can heal by 1.2 eV. The whole face can rebuild to a lower form.", "r²SCAN+rVV10": 3.83, "HSE06-D3(BJ)": 3.01, "rev-vdW-DF2": 2.87, "ωB97M-V": 3.72}, {"member": "α-AlF₃(01-12) at its fivefold site", "note": "[surface] + 3 HCl → [vacancy] + AlCl₃ + 3 HF. In r²SCAN+rVV10 the vacancy can heal by 0.7 eV.", "r²SCAN+rVV10": 6.37, "HSE06-D3(BJ)": 5.7, "rev-vdW-DF2": 5.48, "RPBE": 3.85, "ωB97M-V": 6.12}, {"member": "α-AlF₃(01-12) at its sixfold site", "note": "[surface] + 3 HCl → [vacancy] + AlCl₃ + 3 HF. In r²SCAN+rVV10 the vacancy can heal by 0.8 eV.", "r²SCAN+rVV10": 6.43, "HSE06-D3(BJ)": 5.77, "rev-vdW-DF2": 5.53, "RPBE": 3.94, "ωB97M-V": 6.18}, {"member": "α-AlF₃(01-12) with one added AlF₃ unit", "note": "[surface] + 3 HCl → [vacancy] + AlCl₃ + 3 HF.", "r²SCAN+rVV10": 4.18, "HSE06-D3(BJ)": 3.66, "rev-vdW-DF2": 3.57, "RPBE": 2.43, "ωB97M-V": 3.97}, {"member": "α-AlF₃(11-20)", "note": "[surface] + 3 HCl → [vacancy] + AlCl₃ + 3 HF. In r²SCAN+rVV10 the vacancy can heal by 0.9 eV.", "r²SCAN+rVV10": 4.95, "HSE06-D3(BJ)": 4.38, "rev-vdW-DF2": 4.24, "RPBE": 2.85, "ωB97M-V": 4.71}, {"member": "β-ZrF₄(-111)", "note": "[surface] + 3 HCl → [vacancy] + ZrFCl₃ + 3 HF.", "r²SCAN+rVV10": 3.34, "HSE06-D3(BJ)": 2.85, "rev-vdW-DF2": 2.7, "RPBE": 1.25, "ωB97M-V": 3.4}, {"member": "β-ZrF₄(100)", "note": "[surface] + 3 HCl → [vacancy] + ZrFCl₃ + 3 HF.", "r²SCAN+rVV10": 4.04, "HSE06-D3(BJ)": 3.53, "rev-vdW-DF2": 3.24, "RPBE": 1.37, "ωB97M-V": 4.15}, {"member": "β-ZrF₄(100) with one added ZrF₄ unit", "note": "[surface] + 3 HCl → [vacancy] + ZrFCl₃ + 3 HF. It starts from a rebuilt surface, 0.06 eV below the prepared one in r²SCAN+rVV10, in which the Zr atom has 6 F as neighbours. HSE06-D3(BJ), rev-vdW-DF2 and above all RPBE put the prepared surface below the rebuilt one, which shifts their values wherever only one side is rebuilt.", "r²SCAN+rVV10": 2.69, "HSE06-D3(BJ)": 1.97, "rev-vdW-DF2": 1.89, "ωB97M-V": 2.78}]}, {"quantity": "the energy of the whole removal from the bulk crystal, in eV", "methods_and_checks": ["A model of a step in thermal atomic layer etching. Materials and reagents are varied systematically, so this pair needn't be a known or workable etch. Each value is the energy of its equation's right side less the left, so a large positive one is a very unfavourable step. What isn't in square brackets is a gas. Each gas is the one written molecule, though some would condense or form dimers, as those of Al and Ga do strongly. Plane-wave PAW DFT, with no zero-point terms. Learned potentials proposed the structures, r²SCAN+rVV10 converged them, and any other method is a single point on those. RPBE has no dispersion term, so can put a state that dispersion binds, as it does a large adsorbed molecule, far too high. This sort missed our check against the temperatures at which chlorosilanes and TiCl₄ begin to etch fluoride powders, which tests only an order. Over 17 cases, the energy of an atom's whole removal from one flat face in r²SCAN+rVV10 put 28 of 38 like pairs (74%) in the measured order, where the mark was 75% and chance gives 50%. Those cases rest on seven slabs, and no other ligand or sort of surface was tested. With two or more ligands on the atom, one search alone can miss a far lower form. "], "members": [{"member": "CrF₃(01-12) at its fivefold site", "note": "[Cr's share of the crystal] + 3 HCl → CrCl₃ + 3 HF. It doesn't depend on the face. Its own record lists a doubt.", "r²SCAN+rVV10": 3.43, "HSE06-D3(BJ)": 2.91, "rev-vdW-DF2": 2.44, "RPBE": 1.38, "ωB97M-V": 3.47}, {"member": "FeF₃(01-12) at its fivefold site", "note": "[Fe's share of the crystal] + 3 HCl → FeCl₃ + 3 HF. It doesn't depend on the face.", "r²SCAN+rVV10": 1.98, "rev-vdW-DF2": 1.18, "RPBE": 0.25, "ωB97M-V": 2.12}, {"member": "GaF₃(01-12) at its fivefold site", "note": "[Ga's share of the crystal] + 3 HCl → GaCl₃ + 3 HF. It doesn't depend on the face.", "r²SCAN+rVV10": 1.78, "HSE06-D3(BJ)": 1.19, "rev-vdW-DF2": 1.1, "RPBE": 0.06, "ωB97M-V": 1.57}, {"member": "GaF₃(01-12) at its sixfold site", "note": "[Ga's share of the crystal] + 3 HCl → GaCl₃ + 3 HF. It doesn't depend on the face.", "r²SCAN+rVV10": 1.78, "HSE06-D3(BJ)": 1.19, "rev-vdW-DF2": 1.1, "RPBE": 0.06, "ωB97M-V": 1.57}, {"member": "GaF₃(01-12) with one added GaF₃ unit", "note": "[Ga's share of the crystal] + 3 HCl → GaCl₃ + 3 HF. It doesn't depend on the face.", "r²SCAN+rVV10": 1.78, "HSE06-D3(BJ)": 1.19, "rev-vdW-DF2": 1.1, "RPBE": 0.06, "ωB97M-V": 1.57}, {"member": "HfF₄(-111)", "note": "[Hf's share of the crystal] + 3 HCl → HfFCl₃ + 3 HF. It doesn't depend on the face.", "r²SCAN+rVV10": 3.29, "HSE06-D3(BJ)": 2.75, "rev-vdW-DF2": 2.61, "RPBE": 1.14, "ωB97M-V": 3.33}, {"member": "HfF₄(100)", "note": "[Hf's share of the crystal] + 3 HCl → HfFCl₃ + 3 HF. It doesn't depend on the face.", "r²SCAN+rVV10": 3.29, "HSE06-D3(BJ)": 2.75, "rev-vdW-DF2": 2.61, "RPBE": 1.14, "ωB97M-V": 3.33}, {"member": "HfF₄(100) with one added HfF₄ unit", "note": "[Hf's share of the crystal] + 3 HCl → HfFCl₃ + 3 HF. It doesn't depend on the face.", "r²SCAN+rVV10": 3.29, "HSE06-D3(BJ)": 2.75, "rev-vdW-DF2": 2.61, "RPBE": 1.14, "ωB97M-V": 3.33}, {"member": "InF₃(01-12)", "note": "[In's share of the crystal] + 3 HCl → InCl₃ + 3 HF. It doesn't depend on the face.", "r²SCAN+rVV10": 1.82, "HSE06-D3(BJ)": 1.23, "rev-vdW-DF2": 1.17, "RPBE": 0.26}, {"member": "LaF₃(0001)", "note": "[La's share of the crystal] + 3 HCl → LaCl₃ + 3 HF. It doesn't depend on the face.", "r²SCAN+rVV10": 4.72, "HSE06-D3(BJ)": 4.36, "rev-vdW-DF2": 4.27, "RPBE": 2.7, "ωB97M-V": 4.87}, {"member": "ScF₃(100) at its fivefold site", "note": "[Sc's share of the crystal] + 3 HCl → ScCl₃ + 3 HF. It doesn't depend on the face. Its own record lists a doubt.", "r²SCAN+rVV10": 4.16, "HSE06-D3(BJ)": 3.92, "rev-vdW-DF2": 3.79, "RPBE": 2.99, "ωB97M-V": 4.2}, {"member": "ScF₃(100) at its sixfold site", "note": "[Sc's share of the crystal] + 3 HCl → ScCl₃ + 3 HF. It doesn't depend on the face. Its own record lists a doubt.", "r²SCAN+rVV10": 4.16, "HSE06-D3(BJ)": 3.92, "rev-vdW-DF2": 3.79, "RPBE": 2.99, "ωB97M-V": 4.2}, {"member": "SnF₄(001)", "note": "[Sn's share of the crystal] + 3 HCl → SnFCl₃ + 3 HF. It doesn't depend on the face.", "r²SCAN+rVV10": 0.99, "rev-vdW-DF2": 0.32, "RPBE": -0.77, "ωB97M-V": 0.74}, {"member": "YF₃(010)", "note": "[Y's share of the crystal] + 3 HCl → YCl₃ + 3 HF. It doesn't depend on the face.", "r²SCAN+rVV10": 4.93, "HSE06-D3(BJ)": 4.44, "rev-vdW-DF2": 4.42, "RPBE": 2.89, "ωB97M-V": 4.93}, {"member": "YF₃(010) with one added YF₃ unit", "note": "[Y's share of the crystal] + 3 HCl → YCl₃ + 3 HF. It doesn't depend on the face.", "r²SCAN+rVV10": 4.93, "HSE06-D3(BJ)": 4.44, "rev-vdW-DF2": 4.42, "RPBE": 2.89, "ωB97M-V": 4.93}, {"member": "α-AlF₃(01-12) at its fivefold site", "note": "[Al's share of the crystal] + 3 HCl → AlCl₃ + 3 HF. It doesn't depend on the face.", "r²SCAN+rVV10": 4.1, "HSE06-D3(BJ)": 3.6, "rev-vdW-DF2": 3.55, "RPBE": 2.43, "ωB97M-V": 3.91}, {"member": "α-AlF₃(01-12) at its sixfold site", "note": "[Al's share of the crystal] + 3 HCl → AlCl₃ + 3 HF. It doesn't depend on the face.", "r²SCAN+rVV10": 4.1, "HSE06-D3(BJ)": 3.6, "rev-vdW-DF2": 3.55, "RPBE": 2.43, "ωB97M-V": 3.91}, {"member": "α-AlF₃(01-12) with one added AlF₃ unit", "note": "[Al's share of the crystal] + 3 HCl → AlCl₃ + 3 HF. It doesn't depend on the face.", "r²SCAN+rVV10": 4.1, "HSE06-D3(BJ)": 3.6, "rev-vdW-DF2": 3.55, "RPBE": 2.43, "ωB97M-V": 3.91}, {"member": "α-AlF₃(11-20)", "note": "[Al's share of the crystal] + 3 HCl → AlCl₃ + 3 HF. It doesn't depend on the face.", "r²SCAN+rVV10": 4.1, "HSE06-D3(BJ)": 3.6, "rev-vdW-DF2": 3.55, "RPBE": 2.43, "ωB97M-V": 3.91}, {"member": "β-ZrF₄(-111)", "note": "[Zr's share of the crystal] + 3 HCl → ZrFCl₃ + 3 HF. It doesn't depend on the face.", "r²SCAN+rVV10": 3.18, "HSE06-D3(BJ)": 2.72, "rev-vdW-DF2": 2.57, "RPBE": 1.1, "ωB97M-V": 3.28}, {"member": "β-ZrF₄(100)", "note": "[Zr's share of the crystal] + 3 HCl → ZrFCl₃ + 3 HF. It doesn't depend on the face.", "r²SCAN+rVV10": 3.18, "HSE06-D3(BJ)": 2.72, "rev-vdW-DF2": 2.57, "RPBE": 1.1, "ωB97M-V": 3.28}, {"member": "β-ZrF₄(100) with one added ZrF₄ unit", "note": "[Zr's share of the crystal] + 3 HCl → ZrFCl₃ + 3 HF. It doesn't depend on the face.", "r²SCAN+rVV10": 3.18, "HSE06-D3(BJ)": 2.72, "rev-vdW-DF2": 2.57, "RPBE": 1.1, "ωB97M-V": 3.28}]}, {"quantity": "the energy of the whole removal from this site by that reagent, in eV", "methods_and_checks": ["A model of a step in thermal atomic layer etching. Materials and reagents are varied systematically, so this pair needn't be a known or workable etch. Each value is the energy of its equation's right side less the left, so a large positive one is a very unfavourable step. What isn't in square brackets is a gas. Each gas is the one written molecule, though some would condense or form dimers, as those of Al and Ga do strongly. Plane-wave PAW DFT, with no zero-point terms. Learned potentials proposed the structures, r²SCAN+rVV10 converged them, and any other method is a single point on those. RPBE has no dispersion term, so can put a state that dispersion binds, as it does a large adsorbed molecule, far too high. This sort missed our check against the temperatures at which chlorosilanes and TiCl₄ begin to etch fluoride powders, which tests only an order. Over 17 cases, the energy of an atom's whole removal from one flat face in r²SCAN+rVV10 put 28 of 38 like pairs (74%) in the measured order, where the mark was 75% and chance gives 50%. Those cases rest on seven slabs, and no other ligand or sort of surface was tested. With two or more ligands on the atom, one search alone can miss a far lower form. "], "members": [{"member": "CrF₃(01-12) at its fivefold site", "note": "[surface] + 3 SiCl₄ → [vacancy] + CrCl₃ + 3 SiFCl₃. In r²SCAN+rVV10 the vacancy can heal by 1.5 eV. HSE06-D3(BJ) and rev-vdW-DF2 are less sure here. Its own record lists a doubt. ", "r²SCAN+rVV10": 4.29, "HSE06-D3(BJ)": 4.11, "rev-vdW-DF2": 3.1}, {"member": "FeF₃(01-12) at its fivefold site", "note": "[surface] + 3 SiCl₄ → [vacancy] + FeCl₃ + 3 SiFCl₃. In r²SCAN+rVV10 the vacancy can heal by 0.5 eV. HSE06-D3(BJ) is less sure here.", "r²SCAN+rVV10": 2.28, "HSE06-D3(BJ)": 2.0, "rev-vdW-DF2": 1.39, "RPBE": 0.16, "ωB97M-V": 2.5}, {"member": "GaF₃(01-12) at its fivefold site", "note": "[surface] + 3 SiCl₄ → [vacancy] + GaCl₃ + 3 SiFCl₃. In r²SCAN+rVV10 the vacancy can heal by 1.1 eV.", "r²SCAN+rVV10": 1.98, "HSE06-D3(BJ)": 1.58, "rev-vdW-DF2": 1.18, "RPBE": -0.19, "ωB97M-V": 1.8}, {"member": "GaF₃(01-12) at its sixfold site", "note": "[surface] + 3 SiCl₄ → [vacancy] + GaCl₃ + 3 SiFCl₃. In r²SCAN+rVV10 the vacancy can heal by 1.0 eV.", "r²SCAN+rVV10": 1.89, "HSE06-D3(BJ)": 1.46, "rev-vdW-DF2": 1.07, "RPBE": -0.41, "ωB97M-V": 1.64}, {"member": "GaF₃(01-12) with one added GaF₃ unit", "note": "[surface] + 3 SiCl₄ → [vacancy] + GaCl₃ + 3 SiFCl₃.", "r²SCAN+rVV10": 0.23, "HSE06-D3(BJ)": -0.16, "rev-vdW-DF2": -0.39, "RPBE": -1.52, "ωB97M-V": 0.05}, {"member": "HfF₄(-111)", "note": "[surface] + 3 SiCl₄ → [vacancy] + HfFCl₃ + 3 SiFCl₃. This slab ends otherwise than ZrF₄'s of the same face, with two terminal F on the site for one, so their difference isn't the element's.", "r²SCAN+rVV10": 1.89, "HSE06-D3(BJ)": 1.86, "rev-vdW-DF2": 1.54, "RPBE": 0.44, "ωB97M-V": 1.94}, {"member": "HfF₄(100)", "note": "[surface] + 3 SiCl₄ → [vacancy] + HfFCl₃ + 3 SiFCl₃.", "r²SCAN+rVV10": 2.58, "HSE06-D3(BJ)": 2.3, "rev-vdW-DF2": 1.88, "RPBE": 0.08, "ωB97M-V": 2.68}, {"member": "HfF₄(100) with one added HfF₄ unit", "note": "[surface] + 3 SiCl₄ → [vacancy] + HfFCl₃ + 3 SiFCl₃. It starts from a rebuilt surface, 0.09 eV below the prepared one in r²SCAN+rVV10, in which the Hf atom has 6 F as neighbours. HSE06-D3(BJ), rev-vdW-DF2 and above all RPBE put the prepared surface below the rebuilt one, which shifts their values wherever only one side is rebuilt.", "r²SCAN+rVV10": 1.14, "ωB97M-V": 1.26}, {"member": "InF₃(01-12)", "note": "[surface] + 3 SiCl₄ → [vacancy] + InCl₃ + 3 SiFCl₃.", "r²SCAN+rVV10": 1.38, "HSE06-D3(BJ)": 1.01, "rev-vdW-DF2": 0.65, "RPBE": -0.58, "ωB97M-V": 1.19}, {"member": "LaF₃(0001)", "note": "[surface] + 3 SiCl₄ → [vacancy] + LaCl₃ + 3 SiFCl₃.", "r²SCAN+rVV10": 4.83, "HSE06-D3(BJ)": 4.52, "rev-vdW-DF2": 4.23, "RPBE": 1.98, "ωB97M-V": 5.08}, {"member": "ScF₃(100) at its fivefold site", "note": "[surface] + 3 SiCl₄ → [vacancy] + ScCl₃ + 3 SiFCl₃. In r²SCAN+rVV10 the vacancy can heal by 0.5 eV. Its own record lists a doubt.", "r²SCAN+rVV10": 3.8, "HSE06-D3(BJ)": 4.45, "rev-vdW-DF2": 3.87, "RPBE": 3.69, "ωB97M-V": 3.93}, {"member": "ScF₃(100) at its sixfold site", "note": "[surface] + 3 SiCl₄ → [vacancy] + ScCl₃ + 3 SiFCl₃. Its own record lists a doubt.", "r²SCAN+rVV10": 3.34, "HSE06-D3(BJ)": 4.0, "rev-vdW-DF2": 3.43, "RPBE": 3.32, "ωB97M-V": 3.44}, {"member": "SnF₄(001)", "note": "[surface] + 3 SiCl₄ → [vacancy] + SnFCl₃ + 3 SiFCl₃.", "r²SCAN+rVV10": 1.8, "HSE06-D3(BJ)": 1.34, "rev-vdW-DF2": 0.69, "RPBE": -0.98}, {"member": "YF₃(010)", "note": "[surface] + 3 SiCl₄ → [vacancy] + YCl₃ + 3 SiFCl₃.", "r²SCAN+rVV10": 5.05, "HSE06-D3(BJ)": 4.61, "rev-vdW-DF2": 4.46, "RPBE": 2.4, "ωB97M-V": 5.21}, {"member": "YF₃(010) with one added YF₃ unit", "note": "[surface] + 3 SiCl₄ → [vacancy] + YCl₃ + 3 SiFCl₃.", "r²SCAN+rVV10": 1.98, "HSE06-D3(BJ)": 1.97, "rev-vdW-DF2": 1.86, "RPBE": 0.8, "ωB97M-V": 1.96}, {"member": "amorphous AlF₃", "note": "[surface] + 3 SiCl₄ → [vacancy] + AlCl₃ + 3 SiFCl₃. Its own record lists a doubt.", "r²SCAN+rVV10": 3.43, "HSE06-D3(BJ)": 3.09, "rev-vdW-DF2": 2.97, "ωB97M-V": 3.29}, {"member": "amorphous AlOF", "note": "[surface] + 3 SiCl₄ → [vacancy] + AlCl₃ + 3 SiFCl₃. It starts from a rebuilt surface, 0.21 eV below the prepared one in r²SCAN+rVV10, in which the Al atom has 4 F and 2 O as neighbours. An O and an F have also traded sites about 5 Å from that atom, which gives 0.05 eV of that gain. Around the vacancy, 1 of the surface's own O has changed site. That state's energy includes this, on which the methods can differ much. In r²SCAN+rVV10 the vacancy can heal by 0.8 eV. Its own record lists a doubt.", "r²SCAN+rVV10": 4.61, "HSE06-D3(BJ)": 4.4, "rev-vdW-DF2": 3.87, "RPBE": 2.03, "ωB97M-V": 4.5}, {"member": "amorphous Al₂O₃ with 7.2 F per nm²", "note": "[surface] + 3 SiCl₄ → [vacancy] + AlCl₃ + 3 SiFCl₃. The whole face can rebuild to a lower form. Its own record lists a doubt.", "r²SCAN+rVV10": 2.36, "HSE06-D3(BJ)": 2.38, "rev-vdW-DF2": 2.04, "RPBE": 0.99, "ωB97M-V": 2.25}, {"member": "amorphous GaF₃", "note": "[surface] + 3 SiCl₄ → [vacancy] + GaCl₃ + 3 SiFCl₃. In r²SCAN+rVV10 the vacancy can heal by 0.1 eV. Its own record lists a doubt.", "r²SCAN+rVV10": 0.33, "HSE06-D3(BJ)": 0.13, "rev-vdW-DF2": -0.09, "RPBE": -0.78, "ωB97M-V": 0.23}, {"member": "amorphous HfF₄", "note": "[surface] + 3 SiCl₄ → [vacancy] + HfFCl₃ + 3 SiFCl₃. Its own record lists a doubt.", "r²SCAN+rVV10": 1.93, "HSE06-D3(BJ)": 1.79, "rev-vdW-DF2": 1.42, "RPBE": -0.01, "ωB97M-V": 2.05}, {"member": "amorphous HfOF₂", "note": "[surface] + 3 SiCl₄ → [vacancy] + HfFCl₃ + 3 SiFCl₃. It starts from a rebuilt surface, 0.24 eV below the prepared one in r²SCAN+rVV10, in which the Hf atom has moved 2.1 Å and has 6 F and 1 O as neighbours. Its own record lists a doubt.", "r²SCAN+rVV10": 2.12, "HSE06-D3(BJ)": 1.71, "rev-vdW-DF2": 1.44, "ωB97M-V": 2.28}, {"member": "amorphous HfO₂ with 6.7 F per nm²", "note": "[surface] + 3 SiCl₄ → [vacancy] + HfFCl₃ + 3 SiFCl₃. It starts from a rebuilt surface, 0.21 eV below the prepared one in r²SCAN+rVV10, in which the Hf atom has 5 F and 1 O as neighbours. An O and an F beside that atom have traded sites. Around the vacancy, 1 of the surface's own O has changed site. That state's energy includes this, on which the methods can differ much. The whole face can rebuild to a lower form. Its own record lists a doubt.", "r²SCAN+rVV10": 3.46, "HSE06-D3(BJ)": 3.34, "rev-vdW-DF2": 2.82, "RPBE": 1.25, "ωB97M-V": 3.65}, {"member": "amorphous ZrF₄", "note": "[surface] + 3 SiCl₄ → [vacancy] + ZrFCl₃ + 3 SiFCl₃. Its own record lists a doubt.", "r²SCAN+rVV10": 1.94, "HSE06-D3(BJ)": 1.86, "rev-vdW-DF2": 1.63, "ωB97M-V": 2.07}, {"member": "fluorinated anatase TiO₂(101), with 10.3 F per nm²", "note": "[surface] + 3 SiCl₄ → [vacancy] + TiFCl₃ + 3 SiFCl₃. Around the vacancy, 1 of the surface's own O has changed site. That state's energy includes this, on which the methods can differ much.", "r²SCAN+rVV10": 2.55, "HSE06-D3(BJ)": 2.75, "rev-vdW-DF2": 2.04, "RPBE": 0.49, "ωB97M-V": 2.68}, {"member": "fluorinated bixbyite In₂O₃(111), with 3.4 F per nm²", "note": "[surface] + 3 SiCl₄ → [vacancy] + InCl₃ + 3 SiFCl₃.", "r²SCAN+rVV10": 3.17, "HSE06-D3(BJ)": 2.77, "rev-vdW-DF2": 2.34, "RPBE": 0.81, "ωB97M-V": 3.19}, {"member": "fluorinated bixbyite Y₂O₃(111), with 3.1 F per nm²", "note": "[surface] + 3 SiCl₄ → [vacancy] + YCl₃ + 3 SiFCl₃.", "r²SCAN+rVV10": 7.06, "HSE06-D3(BJ)": 6.95, "rev-vdW-DF2": 6.53, "RPBE": 4.72, "ωB97M-V": 7.39}, {"member": "fluorinated monoclinic HfO₂(-111), with 18.3 F per nm²", "note": "[surface] + 3 SiCl₄ → [vacancy] + HfFCl₃ + 3 SiFCl₃. It starts from a rebuilt surface, 1.19 eV below the prepared one in r²SCAN+rVV10, in which the Hf atom has already come out onto the surface, 6.3 Å from its site, and has 6 F as neighbours. An O and an F have also traded sites 8 Å from that atom, which gives 0.2 eV of that gain. The whole face can rebuild to a lower form. Its own record lists a doubt.", "r²SCAN+rVV10": 1.71, "rev-vdW-DF2": 1.38, "RPBE": 0.3, "ωB97M-V": 1.86}, {"member": "fluorinated monoclinic ZrO₂(-111), with 18.0 F per nm²", "note": "[surface] + 3 SiCl₄ → [vacancy] + ZrFCl₃ + 3 SiFCl₃. It starts from a rebuilt surface, 0.85 eV below the prepared one in r²SCAN+rVV10, in which the Zr atom has already come out onto the surface, 6.4 Å from its site, and has 6 F as neighbours. An O and an F have also traded sites 8 Å from that atom, which gives 0.2 eV of that gain. The whole face can rebuild to a lower form. Its own record lists a doubt.", "r²SCAN+rVV10": 1.62, "rev-vdW-DF2": 1.33, "RPBE": 0.23, "ωB97M-V": 1.8}, {"member": "fluorinated rutile SnO₂(110), with 9.3 F per nm²", "note": "[surface] + 3 SiCl₄ → [vacancy] + SnFCl₃ + 3 SiFCl₃. Its own record lists a doubt.", "r²SCAN+rVV10": 3.19, "HSE06-D3(BJ)": 3.03, "rev-vdW-DF2": 2.11, "RPBE": 0.22, "ωB97M-V": 3.2}, {"member": "fluorinated α-Al₂O₃(0001), with 10.2 F per nm²", "note": "[surface] + 3 SiCl₄ → [vacancy] + AlCl₃ + 3 SiFCl₃. It starts from a rebuilt surface, 0.97 eV below the prepared one in r²SCAN+rVV10, in which the Al atom has moved 5.5 Å and has 3 F and 3 O as neighbours. Its own record lists a doubt.", "r²SCAN+rVV10": 3.5, "HSE06-D3(BJ)": 3.45, "rev-vdW-DF2": 3.17, "RPBE": 2.09, "ωB97M-V": 3.39}, {"member": "fluorinated α-Al₂O₃(0001), with 15.3 F per nm²", "note": "[surface] + 3 SiCl₄ → [vacancy] + AlCl₃ + 3 SiFCl₃. Its own record lists a doubt.", "r²SCAN+rVV10": 3.9, "HSE06-D3(BJ)": 3.77, "rev-vdW-DF2": 3.29, "RPBE": 1.68, "ωB97M-V": 3.76}, {"member": "fluorinated β-Ga₂O₃(010), with 11.6 F per nm²", "note": "[surface] + 3 SiCl₄ → [vacancy] + GaCl₃ + 3 SiFCl₃. In r²SCAN+rVV10 the vacancy can heal by 1.2 eV. The whole face can rebuild to a lower form.", "r²SCAN+rVV10": 2.2, "HSE06-D3(BJ)": 1.7, "rev-vdW-DF2": 1.43, "RPBE": -0.26, "ωB97M-V": 2.15}, {"member": "α-AlF₃(01-12) at its fivefold site", "note": "[surface] + 3 SiCl₄ → [vacancy] + AlCl₃ + 3 SiFCl₃. In r²SCAN+rVV10 the vacancy can heal by 0.7 eV.", "r²SCAN+rVV10": 4.74, "HSE06-D3(BJ)": 4.39, "rev-vdW-DF2": 4.04, "RPBE": 2.47, "ωB97M-V": 4.55}, {"member": "α-AlF₃(01-12) at its sixfold site", "note": "[surface] + 3 SiCl₄ → [vacancy] + AlCl₃ + 3 SiFCl₃. In r²SCAN+rVV10 the vacancy can heal by 0.8 eV.", "r²SCAN+rVV10": 4.8, "HSE06-D3(BJ)": 4.46, "rev-vdW-DF2": 4.1, "RPBE": 2.55, "ωB97M-V": 4.61}, {"member": "α-AlF₃(01-12) with one added AlF₃ unit", "note": "[surface] + 3 SiCl₄ → [vacancy] + AlCl₃ + 3 SiFCl₃.", "r²SCAN+rVV10": 2.55, "HSE06-D3(BJ)": 2.35, "rev-vdW-DF2": 2.13, "RPBE": 1.05, "ωB97M-V": 2.41}, {"member": "α-AlF₃(11-20)", "note": "[surface] + 3 SiCl₄ → [vacancy] + AlCl₃ + 3 SiFCl₃. In r²SCAN+rVV10 the vacancy can heal by 0.9 eV.", "r²SCAN+rVV10": 3.32, "HSE06-D3(BJ)": 3.07, "rev-vdW-DF2": 2.8, "RPBE": 1.47, "ωB97M-V": 3.15}, {"member": "β-ZrF₄(-111)", "note": "[surface] + 3 SiCl₄ → [vacancy] + ZrFCl₃ + 3 SiFCl₃.", "r²SCAN+rVV10": 1.71, "HSE06-D3(BJ)": 1.54, "rev-vdW-DF2": 1.26, "RPBE": -0.14, "ωB97M-V": 1.84}, {"member": "β-ZrF₄(100)", "note": "[surface] + 3 SiCl₄ → [vacancy] + ZrFCl₃ + 3 SiFCl₃.", "r²SCAN+rVV10": 2.41, "HSE06-D3(BJ)": 2.23, "rev-vdW-DF2": 1.8, "RPBE": -0.01, "ωB97M-V": 2.58}, {"member": "β-ZrF₄(100) with one added ZrF₄ unit", "note": "[surface] + 3 SiCl₄ → [vacancy] + ZrFCl₃ + 3 SiFCl₃. It starts from a rebuilt surface, 0.06 eV below the prepared one in r²SCAN+rVV10, in which the Zr atom has 6 F as neighbours. HSE06-D3(BJ), rev-vdW-DF2 and above all RPBE put the prepared surface below the rebuilt one, which shifts their values wherever only one side is rebuilt.", "r²SCAN+rVV10": 1.06, "ωB97M-V": 1.21}]}]}